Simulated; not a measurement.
{"series": "Quadrupole couplings: added H atoms in amorphous In–Zn oxide (In:Zn = 2:1)", "what_changes": "the site", "about": "These values are gathered from the members' own records, and the series may have further members that aren't given here. A pair of members is compared in the methods that have both. The methods disagree on it if two put it in opposite orders, each by more than any stated margin, and it's otherwise too close to tell if one is within that margin. Signs are counted likewise. A percentage is null where the mean size is within the margin. Agreement between methods doesn't show that they're right.", "quantities": [{"quantity": "the size of ²H's C_Q at an H on metal at charge −1, in MHz", "methods_and_checks": ["Plane-wave PAW DFT in VASP 6.6.1, with the potentials In_d, Ga_d_GW, Zn, O and H, at 450 eV, in a periodic amorphous cell of about 72 metal atoms, made self-consistent at the one k-point (¼, ¼, ¼). Each run begins with a rough one in PBEsol, which in a charged cell gives a BRMIX warning, as it starts from neutral atoms. Every run is a single point at a structure that r²SCAN relaxed in our DFT code, in a cell that a learned potential had quenched. A defect's structure is a minimum from a search about one site. It needn't be the lowest there, nor its charge the stable one. The cell has one defect for about 100 O, and a uniform background cancels any charge. Its O are matched to the perfect film's by the least movement, which also names any vacant site, and a distance from the defect is from the nearest of that site and its H. r²SCAN and LAK are meta-GGAs, and HSE06 is a screened hybrid. A quadrupole coupling, as NMR sees it, is C_Q = eQV_zz/h, where V_zz is the largest principal value in size of the electric field gradient at the nucleus, with the atoms at rest and no spin. η is that tensor's asymmetry, from 0 to 1, and near 1 the sign of C_Q means little. Q is 2.85783 for ²H, −25.58 for ¹⁷O, 772 for ¹¹⁵In, 107 for ⁷¹Ga and 122 for ⁶⁷Zn, in mb (Pyykkö, Mol. Phys. 116, 1328, 2018), the last good to 8%. The cores are frozen, so their polarisation is left out. The atoms described are any H, any hydroxyl's O, the nearest metal to any H on metal and, where electrons are trapped, the nearby metal or pair of metals whose spheres gain most s electrons in r²SCAN. Beside an H, those must also match the metals that hold the electrons in our DFT code. If that leaves no O or no metal, the most changed one is added, which is that within 4 Å whose 1s level the defect moves most, up or down. In, Ga and Zn count as bonded to O within 2.65, 2.35 and 2.5 Å, and to H within 2.45, 2.2 and 2.25, and H to O within 1.3. Against PySCF's r²SCAN with all electrons in 11 small molecules, the gradients at In, Ga and Zn were on average 10 to 12% too small with the usual potentials, and 2 to 4% with semicore ones, which free the next s and p shells. With either they were about 4% too small at O, and 3% too large at H. In four cells of amorphous InGaZnO₄, semicore potentials raised In's by 10%, Ga's by 9% and Zn's by 4%. No value here is corrected for that. In five defects' cells with the usual potentials, a cutoff of 600 eV or four k-points moved an element's in r²SCAN by under 1% on average. No larger cell was tried, and no second code has repeated a film. Against seven measured couplings of Zn, Ga and O in crystalline oxides and hydroxides, r²SCAN's median miss was 20%, which misses our bar of 15%, LAK's 20% and HSE06's 18%. r²SCAN's were 20 to 26% too small at three Ga, 43% at the one Zn, and up to 17% too large at three O. With semicore potentials, which we tried afterwards, its median miss was 18%. We found none at In or H, or in a film."], "members": [{"note": "Its form is of a sort that usually isn't the lowest at this charge.", "r²SCAN": 0.033, "LAK": 0.035, "HSE06": 0.035}, {"note": "Its form is of a sort that usually isn't the lowest at this charge.", "r²SCAN": 0.053, "LAK": 0.055, "HSE06": 0.055}, {"note": "Its form lies over another that a wider search found at its site. Its form is of a sort that usually isn't the lowest at this charge.", "r²SCAN": 0.054, "LAK": 0.056, "HSE06": 0.056}, {"note": "Its form is of a sort that usually isn't the lowest at this charge.", "r²SCAN": 0.04, "HSE06": 0.042}, {"note": "Its form is of a sort that usually isn't the lowest at this charge.", "LAK": 0.042}, {"note": "Its form is of a sort that usually isn't the lowest at this charge.", "r²SCAN": 0.084, "LAK": 0.087, "HSE06": 0.085}, {"note": "Its form is of a sort that usually isn't the lowest at this charge.", "r²SCAN": 0.053, "LAK": 0.054, "HSE06": 0.055}, {"note": "Its form is of a sort that usually isn't the lowest at this charge.", "r²SCAN": 0.075, "LAK": 0.077, "HSE06": 0.078}, {"note": "Its form is of a sort that usually isn't the lowest at this charge. Its form relaxes to another structure in HSE06.", "r²SCAN": 0.037, "LAK": 0.038, "HSE06": 0.038}, {"note": "Its form leaves a lasting rearrangement of the film. Its form is of a sort that usually isn't the lowest at this charge.", "r²SCAN": 0.06, "LAK": 0.062, "HSE06": 0.061}, {"note": "Its form is of a sort that usually isn't the lowest at this charge.", "r²SCAN": 0.065, "LAK": 0.066, "HSE06": 0.068}, {"note": "Its form is of a sort that usually isn't the lowest at this charge.", "r²SCAN": 0.062, "LAK": 0.064, "HSE06": 0.063}, {"note": "Its form is of a sort that usually isn't the lowest at this charge.", "r²SCAN": 0.059, "LAK": 0.061, "HSE06": 0.062}, {"note": "Its form is of a sort that usually isn't the lowest at this charge.", "r²SCAN": 0.067, "LAK": 0.069, "HSE06": 0.069}, {"note": "Its form leaves a lasting rearrangement of the film. Its form is of a sort that usually isn't the lowest at this charge.", "r²SCAN": 0.044, "LAK": 0.046, "HSE06": 0.046}, {"note": "Its form leaves a lasting rearrangement of the film. Its form is of a sort that usually isn't the lowest at this charge.", "r²SCAN": 0.048, "LAK": 0.05, "HSE06": 0.049}, {"note": "Its form is of a sort that usually isn't the lowest at this charge.", "r²SCAN": 0.078, "LAK": 0.081, "HSE06": 0.08}, {"note": "Its form is of a sort that usually isn't the lowest at this charge.", "r²SCAN": 0.053, "LAK": 0.055, "HSE06": 0.055}, {"note": "Its form leaves a lasting rearrangement of the film. Its form is of a sort that usually isn't the lowest at this charge. Its form relaxes to another structure in HSE06.", "r²SCAN": 0.037, "HSE06": 0.038}, {"note": "Its form is of a sort that usually isn't the lowest at this charge.", "r²SCAN": 0.072, "LAK": 0.074, "HSE06": 0.073}, {"note": "Its form leaves a lasting rearrangement of the film. Its form is of a sort that usually isn't the lowest at this charge.", "r²SCAN": 0.052, "LAK": 0.054, "HSE06": 0.053}, {"note": "Its form is of a sort that usually isn't the lowest at this charge.", "r²SCAN": 0.027, "LAK": 0.028, "HSE06": 0.029}, {"note": "Its form leaves a lasting rearrangement of the film. Its form is of a sort that usually isn't the lowest at this charge.", "r²SCAN": 0.08, "LAK": 0.083, "HSE06": 0.082}, {"note": "Its form is of a sort that usually isn't the lowest at this charge.", "r²SCAN": 0.065, "LAK": 0.067, "HSE06": 0.068}, {"note": "Its form leaves a lasting rearrangement of the film. Its form is of a sort that usually isn't the lowest at this charge.", "r²SCAN": 0.063, "LAK": 0.064, "HSE06": 0.065}, {"note": "Its form leaves a lasting rearrangement of the film. Its form is of a sort that usually isn't the lowest at this charge.", "r²SCAN": 0.051, "LAK": 0.052, "HSE06": 0.053}, {"note": "Its form leaves a lasting rearrangement of the film. Its form is of a sort that usually isn't the lowest at this charge.", "r²SCAN": 0.05, "LAK": 0.051, "HSE06": 0.051}, {"note": "Its form is of a sort that usually isn't the lowest at this charge.", "r²SCAN": 0.054, "LAK": 0.056, "HSE06": 0.055}, {"note": "Its form is of a sort that usually isn't the lowest at this charge.", "r²SCAN": 0.034, "LAK": 0.036, "HSE06": 0.036}, {"note": "Its form is of a sort that usually isn't the lowest at this charge.", "HSE06": 0.04}, {"note": "Its form is of a sort that usually isn't the lowest at this charge.", "r²SCAN": 0.019, "LAK": 0.02, "HSE06": 0.02}, {"note": "Its form is shallow in r²SCAN, and may ionise in a larger cell. Its form is of a sort that usually isn't the lowest at this charge.", "r²SCAN": 0.029, "LAK": 0.03, "HSE06": 0.03}, {"note": "Its form leaves a lasting rearrangement of the film. Its form is of a sort that usually isn't the lowest at this charge.", "r²SCAN": 0.061, "LAK": 0.063, "HSE06": 0.062}]}, {"quantity": "the size of ²H's C_Q at a hydroxyl's H at charge −1 (with two electrons trapped on metals), in MHz", "methods_and_checks": ["Plane-wave PAW DFT in VASP 6.6.1, with the potentials In_d, Ga_d_GW, Zn, O and H, at 450 eV, in a periodic amorphous cell of about 72 metal atoms, made self-consistent at the one k-point (¼, ¼, ¼). Each run begins with a rough one in PBEsol, which in a charged cell gives a BRMIX warning, as it starts from neutral atoms. Every run is a single point at a structure that r²SCAN relaxed in our DFT code, in a cell that a learned potential had quenched. A defect's structure is a minimum from a search about one site. It needn't be the lowest there, nor its charge the stable one. The cell has one defect for about 100 O, and a uniform background cancels any charge. Its O are matched to the perfect film's by the least movement, which also names any vacant site, and a distance from the defect is from the nearest of that site and its H. r²SCAN and LAK are meta-GGAs, and HSE06 is a screened hybrid. A quadrupole coupling, as NMR sees it, is C_Q = eQV_zz/h, where V_zz is the largest principal value in size of the electric field gradient at the nucleus, with the atoms at rest and no spin. η is that tensor's asymmetry, from 0 to 1, and near 1 the sign of C_Q means little. Q is 2.85783 for ²H, −25.58 for ¹⁷O, 772 for ¹¹⁵In, 107 for ⁷¹Ga and 122 for ⁶⁷Zn, in mb (Pyykkö, Mol. Phys. 116, 1328, 2018), the last good to 8%. The cores are frozen, so their polarisation is left out. The atoms described are any H, any hydroxyl's O, the nearest metal to any H on metal and, where electrons are trapped, the nearby metal or pair of metals whose spheres gain most s electrons in r²SCAN. Beside an H, those must also match the metals that hold the electrons in our DFT code. If that leaves no O or no metal, the most changed one is added, which is that within 4 Å whose 1s level the defect moves most, up or down. In, Ga and Zn count as bonded to O within 2.65, 2.35 and 2.5 Å, and to H within 2.45, 2.2 and 2.25, and H to O within 1.3. Against PySCF's r²SCAN with all electrons in 11 small molecules, the gradients at In, Ga and Zn were on average 10 to 12% too small with the usual potentials, and 2 to 4% with semicore ones, which free the next s and p shells. With either they were about 4% too small at O, and 3% too large at H. In four cells of amorphous InGaZnO₄, semicore potentials raised In's by 10%, Ga's by 9% and Zn's by 4%. No value here is corrected for that. In five defects' cells with the usual potentials, a cutoff of 600 eV or four k-points moved an element's in r²SCAN by under 1% on average. No larger cell was tried, and no second code has repeated a film. Against seven measured couplings of Zn, Ga and O in crystalline oxides and hydroxides, r²SCAN's median miss was 20%, which misses our bar of 15%, LAK's 20% and HSE06's 18%. r²SCAN's were 20 to 26% too small at three Ga, 43% at the one Zn, and up to 17% too large at three O. With semicore potentials, which we tried afterwards, its median miss was 18%. We found none at In or H, or in a film."], "members": [{"note": "Its form leaves a lasting rearrangement of the film. Its form is of a sort that in HSE06 is almost never as stable as charge +1, except in Ga-rich films with no In.", "r²SCAN": 0.262, "LAK": 0.262}, {"note": "Its form is shallow in r²SCAN, and may ionise in a larger cell. Its form leaves a lasting rearrangement of the film. Its form is of a sort that in HSE06 is almost never as stable as charge +1, except in Ga-rich films with no In.", "r²SCAN": 0.292, "LAK": 0.293, "HSE06": 0.294}, {"note": "Its form is shallow in r²SCAN, and may ionise in a larger cell. Its form is of a sort that in HSE06 is almost never as stable as charge +1, except in Ga-rich films with no In."}, {"note": "Its form is shallow in r²SCAN, and may ionise in a larger cell. Its form leaves a lasting rearrangement of the film. Its form is of a sort that in HSE06 is almost never as stable as charge +1, except in Ga-rich films with no In.", "r²SCAN": 0.196, "LAK": 0.194, "HSE06": 0.197}, {"note": "Its form is shallow in r²SCAN, and may ionise in a larger cell. Its form leaves a lasting rearrangement of the film. Its form lies over another that a wider search found at its site. Its form is of a sort that in HSE06 is almost never as stable as charge +1, except in Ga-rich films with no In.", "r²SCAN": 0.248, "LAK": 0.247, "HSE06": 0.249}, {"note": "Its form is shallow in r²SCAN, and may ionise in a larger cell. Its form leaves a lasting rearrangement of the film. Its form is of a sort that in HSE06 is almost never as stable as charge +1, except in Ga-rich films with no In. Its form relaxes to another structure in HSE06.", "r²SCAN": 0.237, "LAK": 0.236, "HSE06": 0.238}, {"note": "Its form is shallow in r²SCAN, and may ionise in a larger cell. Its form is of a sort that in HSE06 is almost never as stable as charge +1, except in Ga-rich films with no In.", "r²SCAN": 0.27, "LAK": 0.27, "HSE06": 0.272}, {"note": "Its form is shallow in r²SCAN, and may ionise in a larger cell. Its form leaves a lasting rearrangement of the film. Its form lies over another that a wider search found at its site. Its form is of a sort that in HSE06 is almost never as stable as charge +1, except in Ga-rich films with no In.", "r²SCAN": 0.229, "LAK": 0.227, "HSE06": 0.231}, {"note": "Its form is shallow in r²SCAN, and may ionise in a larger cell. Its form leaves a lasting rearrangement of the film. Its form is of a sort that in HSE06 is almost never as stable as charge +1, except in Ga-rich films with no In.", "r²SCAN": 0.237, "LAK": 0.236, "HSE06": 0.239}, {"note": "Its form is of a sort that in HSE06 is almost never as stable as charge +1, except in Ga-rich films with no In.", "r²SCAN": 0.208, "LAK": 0.206, "HSE06": 0.208}, {"note": "Its form is shallow in r²SCAN, and may ionise in a larger cell. Its form lies over another that a wider search found at its site. Its form is of a sort that in HSE06 is almost never as stable as charge +1, except in Ga-rich films with no In.", "r²SCAN": 0.272, "LAK": 0.272, "HSE06": 0.273}, {"note": "Its form is shallow in r²SCAN, and may ionise in a larger cell. Its form is of a sort that in HSE06 is almost never as stable as charge +1, except in Ga-rich films with no In."}, {"note": "Its form is shallow in r²SCAN, and may ionise in a larger cell. Its form is of a sort that in HSE06 is almost never as stable as charge +1, except in Ga-rich films with no In.", "r²SCAN": 0.279, "LAK": 0.279, "HSE06": 0.281}, {"note": "Its form is shallow in r²SCAN, and may ionise in a larger cell. Its form lies over another that a wider search found at its site. Its form is of a sort that in HSE06 is almost never as stable as charge +1, except in Ga-rich films with no In.", "r²SCAN": 0.279, "LAK": 0.278, "HSE06": 0.281}, {"note": "Its form is shallow in r²SCAN, and may ionise in a larger cell. Its form is of a sort that in HSE06 is almost never as stable as charge +1, except in Ga-rich films with no In.", "r²SCAN": 0.279, "LAK": 0.278, "HSE06": 0.281}, {"note": "Its form is shallow in r²SCAN, and may ionise in a larger cell. Its form is of a sort that in HSE06 is almost never as stable as charge +1, except in Ga-rich films with no In.", "HSE06": 0.265}, {"note": "Its form leaves a lasting rearrangement of the film. Its form is of a sort that in HSE06 is almost never as stable as charge +1, except in Ga-rich films with no In.", "r²SCAN": 0.222, "LAK": 0.22, "HSE06": 0.223}, {"note": "Its form is shallow in r²SCAN, and may ionise in a larger cell. Its form leaves a lasting rearrangement of the film. Its form is of a sort that in HSE06 is almost never as stable as charge +1, except in Ga-rich films with no In.", "r²SCAN": 0.223, "LAK": 0.221, "HSE06": 0.224}, {"note": "Its form is shallow in r²SCAN, and may ionise in a larger cell. Its form leaves a lasting rearrangement of the film. Its form is of a sort that in HSE06 is almost never as stable as charge +1, except in Ga-rich films with no In. Its form relaxes to another structure in HSE06.", "r²SCAN": 0.248, "LAK": 0.247, "HSE06": 0.25}, {"note": "Its form is shallow in r²SCAN, and may ionise in a larger cell. Its form lies over another that a wider search found at its site. Its form is of a sort that in HSE06 is almost never as stable as charge +1, except in Ga-rich films with no In. Its form relaxes to another structure in HSE06.", "r²SCAN": 0.204, "LAK": 0.202, "HSE06": 0.205}, {"note": "Its form is shallow in r²SCAN, and may ionise in a larger cell. Its form leaves a lasting rearrangement of the film. Its form is of a sort that in HSE06 is almost never as stable as charge +1, except in Ga-rich films with no In.", "r²SCAN": 0.228, "LAK": 0.227, "HSE06": 0.23}, {"note": "Its form is shallow in r²SCAN, and may ionise in a larger cell. Its form leaves a lasting rearrangement of the film. Its form is of a sort that in HSE06 is almost never as stable as charge +1, except in Ga-rich films with no In.", "r²SCAN": 0.224, "LAK": 0.222, "HSE06": 0.226}, {"note": "Its form is shallow in r²SCAN, and may ionise in a larger cell. Its form leaves a lasting rearrangement of the film. Its form lies over another that a wider search found at its site. Its form is of a sort that in HSE06 is almost never as stable as charge +1, except in Ga-rich films with no In.", "r²SCAN": 0.256, "LAK": 0.253, "HSE06": 0.257}, {"note": "Its form is shallow in r²SCAN, and may ionise in a larger cell. Its form is of a sort that in HSE06 is almost never as stable as charge +1, except in Ga-rich films with no In.", "r²SCAN": 0.209, "LAK": 0.206, "HSE06": 0.209}, {"note": "Its form is shallow in r²SCAN, and may ionise in a larger cell. Its form is of a sort that in HSE06 is almost never as stable as charge +1, except in Ga-rich films with no In.", "r²SCAN": 0.244, "LAK": 0.243, "HSE06": 0.245}, {"note": "Its form leaves a lasting rearrangement of the film. Its form is of a sort that in HSE06 is almost never as stable as charge +1, except in Ga-rich films with no In.", "r²SCAN": 0.259, "LAK": 0.259}, {"note": "Its form is shallow in r²SCAN, and may ionise in a larger cell. Its form leaves a lasting rearrangement of the film. Its form is of a sort that in HSE06 is almost never as stable as charge +1, except in Ga-rich films with no In. Its form relaxes to another structure in HSE06.", "r²SCAN": 0.26, "LAK": 0.259}, {"note": "Its form is shallow in r²SCAN, and may ionise in a larger cell. Its form is of a sort that in HSE06 is almost never as stable as charge +1, except in Ga-rich films with no In.", "r²SCAN": 0.226, "LAK": 0.225, "HSE06": 0.228}, {"note": "Its form is shallow in r²SCAN, and may ionise in a larger cell. Its form is of a sort that in HSE06 is almost never as stable as charge +1, except in Ga-rich films with no In.", "r²SCAN": 0.255, "LAK": 0.254, "HSE06": 0.257}, {"note": "Its form is shallow in r²SCAN, and may ionise in a larger cell. Its form leaves a lasting rearrangement of the film. Its form lies over another that a wider search found at its site. Its form is of a sort that in HSE06 is almost never as stable as charge +1, except in Ga-rich films with no In.", "r²SCAN": 0.306, "LAK": 0.307, "HSE06": 0.309}, {"note": "Its form leaves a lasting rearrangement of the film. Its form is of a sort that in HSE06 is almost never as stable as charge +1, except in Ga-rich films with no In.", "r²SCAN": 0.25, "LAK": 0.249, "HSE06": 0.251}, {"note": "Its form is shallow in r²SCAN, and may ionise in a larger cell. Its form lies over another that a wider search found at its site. Its form is of a sort that in HSE06 is almost never as stable as charge +1, except in Ga-rich films with no In.", "r²SCAN": 0.268, "LAK": 0.268, "HSE06": 0.269}, {"note": "Its form is shallow in r²SCAN, and may ionise in a larger cell. Its form leaves a lasting rearrangement of the film. Its form is of a sort that in HSE06 is almost never as stable as charge +1, except in Ga-rich films with no In.", "r²SCAN": 0.276, "LAK": 0.276, "HSE06": 0.278}]}, {"quantity": "the size of ²H's C_Q at a hydroxyl's H at charge +1, in MHz", "methods_and_checks": ["Plane-wave PAW DFT in VASP 6.6.1, with the potentials In_d, Ga_d_GW, Zn, O and H, at 450 eV, in a periodic amorphous cell of about 72 metal atoms, made self-consistent at the one k-point (¼, ¼, ¼). Each run begins with a rough one in PBEsol, which in a charged cell gives a BRMIX warning, as it starts from neutral atoms. Every run is a single point at a structure that r²SCAN relaxed in our DFT code, in a cell that a learned potential had quenched. A defect's structure is a minimum from a search about one site. It needn't be the lowest there, nor its charge the stable one. The cell has one defect for about 100 O, and a uniform background cancels any charge. Its O are matched to the perfect film's by the least movement, which also names any vacant site, and a distance from the defect is from the nearest of that site and its H. r²SCAN and LAK are meta-GGAs, and HSE06 is a screened hybrid. A quadrupole coupling, as NMR sees it, is C_Q = eQV_zz/h, where V_zz is the largest principal value in size of the electric field gradient at the nucleus, with the atoms at rest and no spin. η is that tensor's asymmetry, from 0 to 1, and near 1 the sign of C_Q means little. Q is 2.85783 for ²H, −25.58 for ¹⁷O, 772 for ¹¹⁵In, 107 for ⁷¹Ga and 122 for ⁶⁷Zn, in mb (Pyykkö, Mol. Phys. 116, 1328, 2018), the last good to 8%. The cores are frozen, so their polarisation is left out. The atoms described are any H, any hydroxyl's O, the nearest metal to any H on metal and, where electrons are trapped, the nearby metal or pair of metals whose spheres gain most s electrons in r²SCAN. Beside an H, those must also match the metals that hold the electrons in our DFT code. If that leaves no O or no metal, the most changed one is added, which is that within 4 Å whose 1s level the defect moves most, up or down. In, Ga and Zn count as bonded to O within 2.65, 2.35 and 2.5 Å, and to H within 2.45, 2.2 and 2.25, and H to O within 1.3. Against PySCF's r²SCAN with all electrons in 11 small molecules, the gradients at In, Ga and Zn were on average 10 to 12% too small with the usual potentials, and 2 to 4% with semicore ones, which free the next s and p shells. With either they were about 4% too small at O, and 3% too large at H. In four cells of amorphous InGaZnO₄, semicore potentials raised In's by 10%, Ga's by 9% and Zn's by 4%. No value here is corrected for that. In five defects' cells with the usual potentials, a cutoff of 600 eV or four k-points moved an element's in r²SCAN by under 1% on average. No larger cell was tried, and no second code has repeated a film. Against seven measured couplings of Zn, Ga and O in crystalline oxides and hydroxides, r²SCAN's median miss was 20%, which misses our bar of 15%, LAK's 20% and HSE06's 18%. r²SCAN's were 20 to 26% too small at three Ga, 43% at the one Zn, and up to 17% too large at three O. With semicore potentials, which we tried afterwards, its median miss was 18%. We found none at In or H, or in a film."], "members": [{"r²SCAN": 0.166, "LAK": 0.162, "HSE06": 0.166}, {"r²SCAN": 0.249, "LAK": 0.248, "HSE06": 0.25}, {"note": "Its form leaves a lasting rearrangement of the film.", "r²SCAN": 0.251, "LAK": 0.25, "HSE06": 0.252}, {"note": "Its form leaves a lasting rearrangement of the film.", "r²SCAN": 0.249, "LAK": 0.248, "HSE06": 0.25}, {"r²SCAN": 0.241, "LAK": 0.24, "HSE06": 0.243}, {"note": "Its form leaves a lasting rearrangement of the film.", "r²SCAN": 0.204, "LAK": 0.202, "HSE06": 0.205}, {"note": "Its form lies over another that a wider search found at its site.", "r²SCAN": 0.26, "LAK": 0.259}, {"note": "Its form leaves a lasting rearrangement of the film.", "r²SCAN": 0.199, "LAK": 0.197, "HSE06": 0.2}, {"r²SCAN": 0.22, "LAK": 0.218, "HSE06": 0.221}, {"r²SCAN": 0.279, "LAK": 0.279, "HSE06": 0.281}, {"note": "Its form leaves a lasting rearrangement of the film.", "LAK": 0.213}, {"note": "Its form leaves a lasting rearrangement of the film.", "r²SCAN": 0.266, "LAK": 0.266, "HSE06": 0.268}, {"r²SCAN": 0.303, "LAK": 0.304, "HSE06": 0.305}, {"r²SCAN": 0.152, "LAK": 0.149, "HSE06": 0.152}, {"r²SCAN": 0.251, "LAK": 0.251, "HSE06": 0.252}, {"r²SCAN": 0.165, "LAK": 0.162, "HSE06": 0.165}, {"r²SCAN": 0.291, "LAK": 0.291, "HSE06": 0.293}, {"note": "Its form relaxes to another structure in HSE06.", "r²SCAN": 0.224, "LAK": 0.223, "HSE06": 0.226}, {"note": "Its form leaves a lasting rearrangement of the film. Its form lies over another that a wider search found at its site.", "r²SCAN": 0.27, "LAK": 0.269, "HSE06": 0.271}, {"note": "Its form relaxes to another structure in HSE06.", "r²SCAN": 0.254, "LAK": 0.254, "HSE06": 0.256}, {"r²SCAN": 0.205, "LAK": 0.202, "HSE06": 0.205}, {"note": "Its form leaves a lasting rearrangement of the film.", "r²SCAN": 0.218, "LAK": 0.216, "HSE06": 0.218}, {"note": "Its form leaves a lasting rearrangement of the film."}, {"r²SCAN": 0.288, "LAK": 0.288, "HSE06": 0.29}, {"r²SCAN": 0.242, "LAK": 0.241, "HSE06": 0.243}, {"note": "Its form leaves a lasting rearrangement of the film. Its form lies over another that a wider search found at its site.", "r²SCAN": 0.293, "LAK": 0.294, "HSE06": 0.295}, {"r²SCAN": 0.226, "LAK": 0.224, "HSE06": 0.227}, {"r²SCAN": 0.21, "LAK": 0.208, "HSE06": 0.211}, {"r²SCAN": 0.242, "LAK": 0.241, "HSE06": 0.244}, {"r²SCAN": 0.259, "LAK": 0.258}, {"r²SCAN": 0.243, "LAK": 0.242, "HSE06": 0.244}, {"note": "Its form lies over another that a wider search found at its site.", "r²SCAN": 0.222, "LAK": 0.221, "HSE06": 0.223}]}, {"quantity": "the size of ¹¹⁵In's C_Q at the nearest metal to an H on metal at charge −1, in MHz", "methods_and_checks": ["Plane-wave PAW DFT in VASP 6.6.1, with the potentials In_d, Ga_d_GW, Zn, O and H, at 450 eV, in a periodic amorphous cell of about 72 metal atoms, made self-consistent at the one k-point (¼, ¼, ¼). Each run begins with a rough one in PBEsol, which in a charged cell gives a BRMIX warning, as it starts from neutral atoms. Every run is a single point at a structure that r²SCAN relaxed in our DFT code, in a cell that a learned potential had quenched. A defect's structure is a minimum from a search about one site. It needn't be the lowest there, nor its charge the stable one. The cell has one defect for about 100 O, and a uniform background cancels any charge. Its O are matched to the perfect film's by the least movement, which also names any vacant site, and a distance from the defect is from the nearest of that site and its H. r²SCAN and LAK are meta-GGAs, and HSE06 is a screened hybrid. A quadrupole coupling, as NMR sees it, is C_Q = eQV_zz/h, where V_zz is the largest principal value in size of the electric field gradient at the nucleus, with the atoms at rest and no spin. η is that tensor's asymmetry, from 0 to 1, and near 1 the sign of C_Q means little. Q is 2.85783 for ²H, −25.58 for ¹⁷O, 772 for ¹¹⁵In, 107 for ⁷¹Ga and 122 for ⁶⁷Zn, in mb (Pyykkö, Mol. Phys. 116, 1328, 2018), the last good to 8%. The cores are frozen, so their polarisation is left out. The atoms described are any H, any hydroxyl's O, the nearest metal to any H on metal and, where electrons are trapped, the nearby metal or pair of metals whose spheres gain most s electrons in r²SCAN. Beside an H, those must also match the metals that hold the electrons in our DFT code. If that leaves no O or no metal, the most changed one is added, which is that within 4 Å whose 1s level the defect moves most, up or down. In, Ga and Zn count as bonded to O within 2.65, 2.35 and 2.5 Å, and to H within 2.45, 2.2 and 2.25, and H to O within 1.3. Against PySCF's r²SCAN with all electrons in 11 small molecules, the gradients at In, Ga and Zn were on average 10 to 12% too small with the usual potentials, and 2 to 4% with semicore ones, which free the next s and p shells. With either they were about 4% too small at O, and 3% too large at H. In four cells of amorphous InGaZnO₄, semicore potentials raised In's by 10%, Ga's by 9% and Zn's by 4%. No value here is corrected for that. In five defects' cells with the usual potentials, a cutoff of 600 eV or four k-points moved an element's in r²SCAN by under 1% on average. No larger cell was tried, and no second code has repeated a film. Against seven measured couplings of Zn, Ga and O in crystalline oxides and hydroxides, r²SCAN's median miss was 20%, which misses our bar of 15%, LAK's 20% and HSE06's 18%. r²SCAN's were 20 to 26% too small at three Ga, 43% at the one Zn, and up to 17% too large at three O. With semicore potentials, which we tried afterwards, its median miss was 18%. We found none at In or H, or in a film."], "members": [{"member": "cell 1, site 102, In 16 (5 O and 1 H)", "note": "Its form is of a sort that usually isn't the lowest at this charge.", "r²SCAN": 249.0, "LAK": 244.0, "HSE06": 261.0}, {"member": "cell 1, site 95, In 38 (4 O and 1 H)", "note": "Its form is of a sort that usually isn't the lowest at this charge.", "r²SCAN": 374.0, "LAK": 375.0, "HSE06": 397.0}, {"member": "cell 2, site 128, In 22 (4 O and 1 H)", "note": "Its form is of a sort that usually isn't the lowest at this charge.", "r²SCAN": 273.0, "LAK": 273.0, "HSE06": 285.0}, {"member": "cell 2, site 93, In 30 (5 O and 1 H)", "note": "Its form is of a sort that usually isn't the lowest at this charge. Its form relaxes to another structure in HSE06.", "r²SCAN": 225.0, "LAK": 228.0, "HSE06": 240.0}, {"member": "cell 3, site 109, In 8 (5 O and 1 H)", "note": "Its form leaves a lasting rearrangement of the film. Its form is of a sort that usually isn't the lowest at this charge.", "r²SCAN": 210.0, "LAK": 210.0, "HSE06": 218.0}, {"member": "cell 3, site 147, In 22 (5 O and 1 H)", "note": "Its form is of a sort that usually isn't the lowest at this charge.", "r²SCAN": 399.0, "LAK": 398.0, "HSE06": 418.0}, {"member": "cell 4, site 144, In 16 (5 O and 1 H)", "note": "Its form is of a sort that usually isn't the lowest at this charge.", "r²SCAN": 153.0}, {"member": "cell 4, site 160, In 6 (5 O and 1 H)", "note": "Its form leaves a lasting rearrangement of the film. Its form is of a sort that usually isn't the lowest at this charge.", "r²SCAN": 238.0, "LAK": 234.0, "HSE06": 247.0}, {"member": "cell 4, site 82, In 31 (5 O and 1 H)", "note": "Its form leaves a lasting rearrangement of the film. Its form is of a sort that usually isn't the lowest at this charge.", "r²SCAN": 304.0, "HSE06": 318.0}, {"member": "cell 4, site 95, In 10 (5 O and 1 H)", "note": "Its form is of a sort that usually isn't the lowest at this charge.", "r²SCAN": 319.0, "LAK": 315.0, "HSE06": 333.0}, {"note": "Its form leaves a lasting rearrangement of the film. Its form is of a sort that usually isn't the lowest at this charge. Its form relaxes to another structure in HSE06.", "r²SCAN": 166.0, "HSE06": 171.0}, {"note": "Its form is of a sort that usually isn't the lowest at this charge.", "r²SCAN": 291.0, "HSE06": 301.0}, {"member": "cell 5, site 96, In 14 (5 O and 1 H)", "note": "Its form leaves a lasting rearrangement of the film. Its form is of a sort that usually isn't the lowest at this charge.", "r²SCAN": 182.0, "LAK": 180.0, "HSE06": 194.0}, {"note": "Its form leaves a lasting rearrangement of the film. Its form is of a sort that usually isn't the lowest at this charge."}, {"member": "cell 7, site 147, In 6 (5 O and 1 H)", "note": "Its form is of a sort that usually isn't the lowest at this charge.", "r²SCAN": 221.0, "LAK": 220.0, "HSE06": 230.0}, {"member": "cell 7, site 78, In 29 (4 O and 1 H)", "note": "Its form is of a sort that usually isn't the lowest at this charge.", "r²SCAN": 165.0, "LAK": 165.0, "HSE06": 174.0}, {"note": "Its form is of a sort that usually isn't the lowest at this charge."}]}, {"quantity": "the size of ¹¹⁵In's C_Q at a metal with a share of the trapped electrons at charge −1 (with two electrons trapped on metals), in MHz", "methods_and_checks": ["Plane-wave PAW DFT in VASP 6.6.1, with the potentials In_d, Ga_d_GW, Zn, O and H, at 450 eV, in a periodic amorphous cell of about 72 metal atoms, made self-consistent at the one k-point (¼, ¼, ¼). Each run begins with a rough one in PBEsol, which in a charged cell gives a BRMIX warning, as it starts from neutral atoms. Every run is a single point at a structure that r²SCAN relaxed in our DFT code, in a cell that a learned potential had quenched. A defect's structure is a minimum from a search about one site. It needn't be the lowest there, nor its charge the stable one. The cell has one defect for about 100 O, and a uniform background cancels any charge. Its O are matched to the perfect film's by the least movement, which also names any vacant site, and a distance from the defect is from the nearest of that site and its H. r²SCAN and LAK are meta-GGAs, and HSE06 is a screened hybrid. A quadrupole coupling, as NMR sees it, is C_Q = eQV_zz/h, where V_zz is the largest principal value in size of the electric field gradient at the nucleus, with the atoms at rest and no spin. η is that tensor's asymmetry, from 0 to 1, and near 1 the sign of C_Q means little. Q is 2.85783 for ²H, −25.58 for ¹⁷O, 772 for ¹¹⁵In, 107 for ⁷¹Ga and 122 for ⁶⁷Zn, in mb (Pyykkö, Mol. Phys. 116, 1328, 2018), the last good to 8%. The cores are frozen, so their polarisation is left out. The atoms described are any H, any hydroxyl's O, the nearest metal to any H on metal and, where electrons are trapped, the nearby metal or pair of metals whose spheres gain most s electrons in r²SCAN. Beside an H, those must also match the metals that hold the electrons in our DFT code. If that leaves no O or no metal, the most changed one is added, which is that within 4 Å whose 1s level the defect moves most, up or down. In, Ga and Zn count as bonded to O within 2.65, 2.35 and 2.5 Å, and to H within 2.45, 2.2 and 2.25, and H to O within 1.3. Against PySCF's r²SCAN with all electrons in 11 small molecules, the gradients at In, Ga and Zn were on average 10 to 12% too small with the usual potentials, and 2 to 4% with semicore ones, which free the next s and p shells. With either they were about 4% too small at O, and 3% too large at H. In four cells of amorphous InGaZnO₄, semicore potentials raised In's by 10%, Ga's by 9% and Zn's by 4%. No value here is corrected for that. In five defects' cells with the usual potentials, a cutoff of 600 eV or four k-points moved an element's in r²SCAN by under 1% on average. No larger cell was tried, and no second code has repeated a film. Against seven measured couplings of Zn, Ga and O in crystalline oxides and hydroxides, r²SCAN's median miss was 20%, which misses our bar of 15%, LAK's 20% and HSE06's 18%. r²SCAN's were 20 to 26% too small at three Ga, 43% at the one Zn, and up to 17% too large at three O. With semicore potentials, which we tried afterwards, its median miss was 18%. We found none at In or H, or in a film."], "members": [{"member": "cell 1, site 102, In 28 (4 O)", "note": "Its form leaves a lasting rearrangement of the film. Its form is of a sort that in HSE06 is almost never as stable as charge +1, except in Ga-rich films with no In.", "r²SCAN": 316.0, "HSE06": 338.0}, {"member": "cell 1, site 102, In 8 (4 O)", "note": "Its form leaves a lasting rearrangement of the film. Its form is of a sort that in HSE06 is almost never as stable as charge +1, except in Ga-rich films with no In.", "LAK": 173.0, "HSE06": 178.0}, {"member": "cell 1, site 108, In 30 (5 O)", "note": "Its form is shallow in r²SCAN, and may ionise in a larger cell. Its form leaves a lasting rearrangement of the film. Its form is of a sort that in HSE06 is almost never as stable as charge +1, except in Ga-rich films with no In.", "r²SCAN": 142.0}, {"note": "Its form is shallow in r²SCAN, and may ionise in a larger cell. Its form is of a sort that in HSE06 is almost never as stable as charge +1, except in Ga-rich films with no In."}, {"note": "Its form is shallow in r²SCAN, and may ionise in a larger cell. Its form is of a sort that in HSE06 is almost never as stable as charge +1, except in Ga-rich films with no In."}, {"member": "cell 1, site 95, In 38 (4 O)", "note": "Its form is shallow in r²SCAN, and may ionise in a larger cell. Its form leaves a lasting rearrangement of the film. Its form is of a sort that in HSE06 is almost never as stable as charge +1, except in Ga-rich films with no In.", "r²SCAN": 304.0, "LAK": 310.0, "HSE06": 322.0}, {"member": "cell 2, site 128, In 41 (3 O)", "note": "Its form is shallow in r²SCAN, and may ionise in a larger cell. Its form leaves a lasting rearrangement of the film. Its form lies over another that a wider search found at its site. Its form is of a sort that in HSE06 is almost never as stable as charge +1, except in Ga-rich films with no In.", "LAK": 176.0, "HSE06": 176.0}, {"note": "Its form is shallow in r²SCAN, and may ionise in a larger cell. Its form leaves a lasting rearrangement of the film. Its form is of a sort that in HSE06 is almost never as stable as charge +1, except in Ga-rich films with no In. Its form relaxes to another structure in HSE06.", "r²SCAN": 431.0, "LAK": 442.0, "HSE06": 460.0}, {"note": "Its form is shallow in r²SCAN, and may ionise in a larger cell. Its form leaves a lasting rearrangement of the film. Its form is of a sort that in HSE06 is almost never as stable as charge +1, except in Ga-rich films with no In. Its form relaxes to another structure in HSE06.", "r²SCAN": 129.0, "LAK": 135.0, "HSE06": 136.0}, {"member": "cell 2, site 166, In 19 (4 O)", "note": "Its form is shallow in r²SCAN, and may ionise in a larger cell. Its form is of a sort that in HSE06 is almost never as stable as charge +1, except in Ga-rich films with no In.", "r²SCAN": 313.0, "LAK": 315.0, "HSE06": 329.0}, {"member": "cell 2, site 166, In 8 (5 O)", "note": "Its form is shallow in r²SCAN, and may ionise in a larger cell. Its form is of a sort that in HSE06 is almost never as stable as charge +1, except in Ga-rich films with no In.", "r²SCAN": 81.0, "LAK": 92.0, "HSE06": 86.0}, {"member": "cell 2, site 93, In 39 (5 O)", "note": "Its form is shallow in r²SCAN, and may ionise in a larger cell. Its form leaves a lasting rearrangement of the film. Its form lies over another that a wider search found at its site. Its form is of a sort that in HSE06 is almost never as stable as charge +1, except in Ga-rich films with no In.", "r²SCAN": 152.0, "LAK": 152.0, "HSE06": 164.0}, {"member": "cell 2, site 93, In 47 (4 O)", "note": "Its form is shallow in r²SCAN, and may ionise in a larger cell. Its form leaves a lasting rearrangement of the film. Its form lies over another that a wider search found at its site. Its form is of a sort that in HSE06 is almost never as stable as charge +1, except in Ga-rich films with no In.", "r²SCAN": 217.0, "LAK": 217.0, "HSE06": 229.0}, {"member": "cell 3, site 109, In 24 (4 O)", "note": "Its form is shallow in r²SCAN, and may ionise in a larger cell. Its form leaves a lasting rearrangement of the film. Its form is of a sort that in HSE06 is almost never as stable as charge +1, except in Ga-rich films with no In.", "r²SCAN": 118.0, "LAK": 128.0, "HSE06": 131.0}, {"member": "cell 3, site 109, In 8 (5 O)", "note": "Its form is shallow in r²SCAN, and may ionise in a larger cell. Its form leaves a lasting rearrangement of the film. Its form is of a sort that in HSE06 is almost never as stable as charge +1, except in Ga-rich films with no In.", "r²SCAN": 198.0, "LAK": 204.0, "HSE06": 211.0}, {"member": "cell 3, site 115, In 36 (3 O)", "note": "Its form is of a sort that in HSE06 is almost never as stable as charge +1, except in Ga-rich films with no In.", "r²SCAN": 357.0, "LAK": 359.0, "HSE06": 377.0}, {"member": "cell 3, site 147, In 11 (4 O)", "note": "Its form is shallow in r²SCAN, and may ionise in a larger cell. Its form lies over another that a wider search found at its site. Its form is of a sort that in HSE06 is almost never as stable as charge +1, except in Ga-rich films with no In.", "r²SCAN": 219.0, "LAK": 229.0, "HSE06": 237.0}, {"member": "cell 3, site 147, In 46 (4 O)", "note": "Its form is shallow in r²SCAN, and may ionise in a larger cell. Its form lies over another that a wider search found at its site. Its form is of a sort that in HSE06 is almost never as stable as charge +1, except in Ga-rich films with no In.", "r²SCAN": 135.0, "LAK": 143.0, "HSE06": 146.0}, {"note": "Its form is shallow in r²SCAN, and may ionise in a larger cell. Its form is of a sort that in HSE06 is almost never as stable as charge +1, except in Ga-rich films with no In."}, {"member": "cell 4, site 144, In 32 (4 O)", "note": "Its form is shallow in r²SCAN, and may ionise in a larger cell. Its form is of a sort that in HSE06 is almost never as stable as charge +1, except in Ga-rich films with no In.", "LAK": 173.0, "HSE06": 178.0}, {"member": "cell 4, site 160, In 43 (4 O)", "note": "Its form is shallow in r²SCAN, and may ionise in a larger cell. Its form lies over another that a wider search found at its site. Its form is of a sort that in HSE06 is almost never as stable as charge +1, except in Ga-rich films with no In.", "r²SCAN": 219.0, "LAK": 223.0, "HSE06": 229.0}, {"member": "cell 4, site 160, In 47 (4 O)", "note": "Its form is shallow in r²SCAN, and may ionise in a larger cell. Its form lies over another that a wider search found at its site. Its form is of a sort that in HSE06 is almost never as stable as charge +1, except in Ga-rich films with no In.", "r²SCAN": 290.0, "LAK": 295.0, "HSE06": 304.0}, {"member": "cell 4, site 82, In 3 (3 O)", "note": "Its form is shallow in r²SCAN, and may ionise in a larger cell. Its form is of a sort that in HSE06 is almost never as stable as charge +1, except in Ga-rich films with no In.", "r²SCAN": 272.0, "LAK": 273.0, "HSE06": 289.0}, {"member": "cell 4, site 95, In 10 (4 O)", "note": "Its form is shallow in r²SCAN, and may ionise in a larger cell. Its form is of a sort that in HSE06 is almost never as stable as charge +1, except in Ga-rich films with no In.", "r²SCAN": 215.0, "LAK": 220.0, "HSE06": 231.0}, {"member": "cell 5, site 141, In 11 (4 O)", "note": "Its form leaves a lasting rearrangement of the film. Its form is of a sort that in HSE06 is almost never as stable as charge +1, except in Ga-rich films with no In.", "r²SCAN": 192.0, "LAK": 200.0, "HSE06": 203.0}, {"member": "cell 5, site 141, In 9 (4 O)", "note": "Its form leaves a lasting rearrangement of the film. Its form is of a sort that in HSE06 is almost never as stable as charge +1, except in Ga-rich films with no In.", "r²SCAN": 199.0, "LAK": 212.0, "HSE06": 213.0}, {"note": "Its form is shallow in r²SCAN, and may ionise in a larger cell. Its form leaves a lasting rearrangement of the film. Its form is of a sort that in HSE06 is almost never as stable as charge +1, except in Ga-rich films with no In.", "r²SCAN": 164.0, "LAK": 179.0, "HSE06": 177.0}, {"note": "Its form is shallow in r²SCAN, and may ionise in a larger cell. Its form leaves a lasting rearrangement of the film. Its form is of a sort that in HSE06 is almost never as stable as charge +1, except in Ga-rich films with no In.", "r²SCAN": 300.0, "LAK": 317.0, "HSE06": 321.0}, {"note": "Its form is shallow in r²SCAN, and may ionise in a larger cell. Its form leaves a lasting rearrangement of the film. Its form is of a sort that in HSE06 is almost never as stable as charge +1, except in Ga-rich films with no In. Its form relaxes to another structure in HSE06.", "r²SCAN": 122.0, "LAK": 131.0, "HSE06": 132.0}, {"note": "Its form is shallow in r²SCAN, and may ionise in a larger cell. Its form leaves a lasting rearrangement of the film. Its form is of a sort that in HSE06 is almost never as stable as charge +1, except in Ga-rich films with no In. Its form relaxes to another structure in HSE06.", "r²SCAN": 201.0, "LAK": 206.0, "HSE06": 212.0}, {"member": "cell 5, site 96, In 32 (4 O)", "note": "Its form is shallow in r²SCAN, and may ionise in a larger cell. Its form lies over another that a wider search found at its site. Its form is of a sort that in HSE06 is almost never as stable as charge +1, except in Ga-rich films with no In. Its form relaxes to another structure in HSE06.", "r²SCAN": 322.0, "LAK": 335.0, "HSE06": 344.0}, {"member": "cell 5, site 96, from a search of the whole cell, In 2 (4 O)", "note": "Its form is shallow in r²SCAN, and may ionise in a larger cell. Its form leaves a lasting rearrangement of the film. Its form is of a sort that in HSE06 is almost never as stable as charge +1, except in Ga-rich films with no In.", "r²SCAN": 99.0, "LAK": 111.0, "HSE06": 113.0}, {"member": "cell 6, site 112, In 26 (4 O)", "note": "Its form is shallow in r²SCAN, and may ionise in a larger cell. Its form leaves a lasting rearrangement of the film. Its form is of a sort that in HSE06 is almost never as stable as charge +1, except in Ga-rich films with no In.", "LAK": 166.0, "HSE06": 165.0}, {"member": "cell 6, site 112, In 5 (4 O)", "note": "Its form is shallow in r²SCAN, and may ionise in a larger cell. Its form leaves a lasting rearrangement of the film. Its form is of a sort that in HSE06 is almost never as stable as charge +1, except in Ga-rich films with no In.", "r²SCAN": 174.0, "LAK": 181.0, "HSE06": 186.0}, {"note": "Its form is shallow in r²SCAN, and may ionise in a larger cell. Its form leaves a lasting rearrangement of the film. Its form lies over another that a wider search found at its site. Its form is of a sort that in HSE06 is almost never as stable as charge +1, except in Ga-rich films with no In.", "r²SCAN": 285.0, "LAK": 303.0, "HSE06": 308.0}, {"note": "Its form is shallow in r²SCAN, and may ionise in a larger cell. Its form is of a sort that in HSE06 is almost never as stable as charge +1, except in Ga-rich films with no In.", "LAK": 162.0}, {"note": "Its form is shallow in r²SCAN, and may ionise in a larger cell. Its form is of a sort that in HSE06 is almost never as stable as charge +1, except in Ga-rich films with no In.", "r²SCAN": 218.0, "LAK": 222.0, "HSE06": 235.0}, {"member": "cell 6, site 77, In 19 (4 O)", "note": "Its form is shallow in r²SCAN, and may ionise in a larger cell. Its form is of a sort that in HSE06 is almost never as stable as charge +1, except in Ga-rich films with no In.", "r²SCAN": 320.0, "LAK": 341.0, "HSE06": 346.0}, {"member": "cell 7, site 115, In 36 (3 O)", "note": "Its form leaves a lasting rearrangement of the film. Its form is of a sort that in HSE06 is almost never as stable as charge +1, except in Ga-rich films with no In.", "r²SCAN": 440.0, "LAK": 451.0, "HSE06": 462.0}, {"member": "cell 7, site 115, In 9 (4 O)", "note": "Its form leaves a lasting rearrangement of the film. Its form is of a sort that in HSE06 is almost never as stable as charge +1, except in Ga-rich films with no In.", "r²SCAN": 143.0, "LAK": 144.0, "HSE06": 148.0}, {"member": "cell 7, site 121, In 24 (4 O)", "note": "Its form is shallow in r²SCAN, and may ionise in a larger cell. Its form leaves a lasting rearrangement of the film. Its form is of a sort that in HSE06 is almost never as stable as charge +1, except in Ga-rich films with no In. Its form relaxes to another structure in HSE06.", "r²SCAN": 315.0, "LAK": 329.0, "HSE06": 338.0}, {"member": "cell 7, site 78, In 17 (3 O)", "note": "Its form is shallow in r²SCAN, and may ionise in a larger cell. Its form is of a sort that in HSE06 is almost never as stable as charge +1, except in Ga-rich films with no In.", "r²SCAN": 157.0, "LAK": 155.0, "HSE06": 162.0}, {"note": "Its form is shallow in r²SCAN, and may ionise in a larger cell. Its form is of a sort that in HSE06 is almost never as stable as charge +1, except in Ga-rich films with no In.", "r²SCAN": 306.0, "LAK": 318.0, "HSE06": 329.0}, {"member": "cell 8, site 113, In 16 (3 O)", "note": "Its form is shallow in r²SCAN, and may ionise in a larger cell. Its form leaves a lasting rearrangement of the film. Its form lies over another that a wider search found at its site. Its form is of a sort that in HSE06 is almost never as stable as charge +1, except in Ga-rich films with no In.", "r²SCAN": 200.0, "LAK": 197.0, "HSE06": 214.0}, {"member": "cell 8, site 113, In 40 (4 O)", "note": "Its form is shallow in r²SCAN, and may ionise in a larger cell. Its form leaves a lasting rearrangement of the film. Its form lies over another that a wider search found at its site. Its form is of a sort that in HSE06 is almost never as stable as charge +1, except in Ga-rich films with no In.", "r²SCAN": 384.0, "LAK": 401.0, "HSE06": 410.0}, {"member": "cell 8, site 113, from a search of the whole cell, In 16 (3 O)", "note": "Its form leaves a lasting rearrangement of the film. Its form is of a sort that in HSE06 is almost never as stable as charge +1, except in Ga-rich films with no In.", "r²SCAN": 254.0, "LAK": 257.0, "HSE06": 267.0}, {"member": "cell 8, site 113, from a search of the whole cell, In 44 (3 O)", "note": "Its form leaves a lasting rearrangement of the film. Its form is of a sort that in HSE06 is almost never as stable as charge +1, except in Ga-rich films with no In.", "r²SCAN": 302.0, "LAK": 314.0, "HSE06": 322.0}, {"member": "cell 8, site 73, In 37 (4 O)", "note": "Its form is shallow in r²SCAN, and may ionise in a larger cell. Its form lies over another that a wider search found at its site. Its form is of a sort that in HSE06 is almost never as stable as charge +1, except in Ga-rich films with no In.", "r²SCAN": 128.0, "LAK": 125.0, "HSE06": 133.0}, {"member": "cell 8, site 97, In 32 (4 O)", "note": "Its form is shallow in r²SCAN, and may ionise in a larger cell. Its form leaves a lasting rearrangement of the film. Its form is of a sort that in HSE06 is almost never as stable as charge +1, except in Ga-rich films with no In.", "r²SCAN": 179.0, "LAK": 184.0, "HSE06": 192.0}]}, {"quantity": "the size of ¹¹⁵In's C_Q at the most changed metal within 4 Å at charge +1, in MHz", "methods_and_checks": ["Plane-wave PAW DFT in VASP 6.6.1, with the potentials In_d, Ga_d_GW, Zn, O and H, at 450 eV, in a periodic amorphous cell of about 72 metal atoms, made self-consistent at the one k-point (¼, ¼, ¼). Each run begins with a rough one in PBEsol, which in a charged cell gives a BRMIX warning, as it starts from neutral atoms. Every run is a single point at a structure that r²SCAN relaxed in our DFT code, in a cell that a learned potential had quenched. A defect's structure is a minimum from a search about one site. It needn't be the lowest there, nor its charge the stable one. The cell has one defect for about 100 O, and a uniform background cancels any charge. Its O are matched to the perfect film's by the least movement, which also names any vacant site, and a distance from the defect is from the nearest of that site and its H. r²SCAN and LAK are meta-GGAs, and HSE06 is a screened hybrid. A quadrupole coupling, as NMR sees it, is C_Q = eQV_zz/h, where V_zz is the largest principal value in size of the electric field gradient at the nucleus, with the atoms at rest and no spin. η is that tensor's asymmetry, from 0 to 1, and near 1 the sign of C_Q means little. Q is 2.85783 for ²H, −25.58 for ¹⁷O, 772 for ¹¹⁵In, 107 for ⁷¹Ga and 122 for ⁶⁷Zn, in mb (Pyykkö, Mol. Phys. 116, 1328, 2018), the last good to 8%. The cores are frozen, so their polarisation is left out. The atoms described are any H, any hydroxyl's O, the nearest metal to any H on metal and, where electrons are trapped, the nearby metal or pair of metals whose spheres gain most s electrons in r²SCAN. Beside an H, those must also match the metals that hold the electrons in our DFT code. If that leaves no O or no metal, the most changed one is added, which is that within 4 Å whose 1s level the defect moves most, up or down. In, Ga and Zn count as bonded to O within 2.65, 2.35 and 2.5 Å, and to H within 2.45, 2.2 and 2.25, and H to O within 1.3. Against PySCF's r²SCAN with all electrons in 11 small molecules, the gradients at In, Ga and Zn were on average 10 to 12% too small with the usual potentials, and 2 to 4% with semicore ones, which free the next s and p shells. With either they were about 4% too small at O, and 3% too large at H. In four cells of amorphous InGaZnO₄, semicore potentials raised In's by 10%, Ga's by 9% and Zn's by 4%. No value here is corrected for that. In five defects' cells with the usual potentials, a cutoff of 600 eV or four k-points moved an element's in r²SCAN by under 1% on average. No larger cell was tried, and no second code has repeated a film. Against seven measured couplings of Zn, Ga and O in crystalline oxides and hydroxides, r²SCAN's median miss was 20%, which misses our bar of 15%, LAK's 20% and HSE06's 18%. r²SCAN's were 20 to 26% too small at three Ga, 43% at the one Zn, and up to 17% too large at three O. With semicore potentials, which we tried afterwards, its median miss was 18%. We found none at In or H, or in a film."], "members": [{"member": "cell 1, site 102, In 6 (5 O)", "r²SCAN": 288.0, "LAK": 285.0, "HSE06": 306.0}, {"member": "cell 1, site 95, In 6 (6 O)", "note": "Its form leaves a lasting rearrangement of the film.", "r²SCAN": 316.0, "LAK": 316.0, "HSE06": 334.0}, {"member": "cell 2, site 128, In 20 (6 O)", "r²SCAN": 211.0, "LAK": 211.0, "HSE06": 220.0}, {"member": "cell 2, site 93, In 45 (5 O)", "r²SCAN": 335.0, "LAK": 333.0, "HSE06": 354.0}, {"member": "cell 3, site 109, In 24 (5 O)", "r²SCAN": 309.0, "HSE06": 325.0}, {"member": "cell 3, site 115, In 3 (4 O)", "note": "Its form leaves a lasting rearrangement of the film.", "r²SCAN": 220.0, "LAK": 218.0, "HSE06": 234.0}, {"member": "cell 3, site 147, In 34 (6 O)", "note": "Its form leaves a lasting rearrangement of the film.", "r²SCAN": 252.0, "LAK": 251.0, "HSE06": 267.0}, {"member": "cell 4, site 82, In 41 (5 O)", "r²SCAN": 398.0, "LAK": 396.0, "HSE06": 419.0}, {"member": "cell 4, site 95, In 26 (5 O)", "r²SCAN": 285.0, "LAK": 282.0, "HSE06": 299.0}, {"note": "Its form leaves a lasting rearrangement of the film. Its form lies over another that a wider search found at its site.", "r²SCAN": 143.0, "LAK": 141.0, "HSE06": 153.0}, {"member": "cell 5, site 96, In 24 (6 O)", "r²SCAN": 123.0, "LAK": 122.0, "HSE06": 130.0}, {"member": "cell 6, site 112, In 37 (5 O)", "note": "Its form leaves a lasting rearrangement of the film.", "r²SCAN": 169.0, "LAK": 170.0, "HSE06": 180.0}, {"r²SCAN": 231.0, "LAK": 232.0, "HSE06": 243.0}, {"member": "cell 7, site 115, In 15 (5 O)", "note": "Its form leaves a lasting rearrangement of the film. Its form lies over another that a wider search found at its site.", "r²SCAN": 250.0, "LAK": 249.0, "HSE06": 265.0}, {"member": "cell 7, site 121, In 12 (5 O)", "r²SCAN": 205.0, "LAK": 203.0, "HSE06": 218.0}, {"member": "cell 7, site 147, In 9 (5 O)", "r²SCAN": 193.0, "LAK": 193.0, "HSE06": 203.0}, {"member": "cell 7, site 78, In 7 (6 O)", "r²SCAN": 169.0, "LAK": 169.0, "HSE06": 179.0}, {"member": "cell 8, site 97, In 29 (5 O)", "note": "Its form lies over another that a wider search found at its site.", "r²SCAN": 284.0, "LAK": 283.0, "HSE06": 298.0}]}, {"quantity": "the size of ¹⁷O's C_Q at a hydroxyl's O at charge −1 (with two electrons trapped on metals), in MHz", "methods_and_checks": ["Plane-wave PAW DFT in VASP 6.6.1, with the potentials In_d, Ga_d_GW, Zn, O and H, at 450 eV, in a periodic amorphous cell of about 72 metal atoms, made self-consistent at the one k-point (¼, ¼, ¼). Each run begins with a rough one in PBEsol, which in a charged cell gives a BRMIX warning, as it starts from neutral atoms. Every run is a single point at a structure that r²SCAN relaxed in our DFT code, in a cell that a learned potential had quenched. A defect's structure is a minimum from a search about one site. It needn't be the lowest there, nor its charge the stable one. The cell has one defect for about 100 O, and a uniform background cancels any charge. Its O are matched to the perfect film's by the least movement, which also names any vacant site, and a distance from the defect is from the nearest of that site and its H. r²SCAN and LAK are meta-GGAs, and HSE06 is a screened hybrid. A quadrupole coupling, as NMR sees it, is C_Q = eQV_zz/h, where V_zz is the largest principal value in size of the electric field gradient at the nucleus, with the atoms at rest and no spin. η is that tensor's asymmetry, from 0 to 1, and near 1 the sign of C_Q means little. Q is 2.85783 for ²H, −25.58 for ¹⁷O, 772 for ¹¹⁵In, 107 for ⁷¹Ga and 122 for ⁶⁷Zn, in mb (Pyykkö, Mol. Phys. 116, 1328, 2018), the last good to 8%. The cores are frozen, so their polarisation is left out. The atoms described are any H, any hydroxyl's O, the nearest metal to any H on metal and, where electrons are trapped, the nearby metal or pair of metals whose spheres gain most s electrons in r²SCAN. Beside an H, those must also match the metals that hold the electrons in our DFT code. If that leaves no O or no metal, the most changed one is added, which is that within 4 Å whose 1s level the defect moves most, up or down. In, Ga and Zn count as bonded to O within 2.65, 2.35 and 2.5 Å, and to H within 2.45, 2.2 and 2.25, and H to O within 1.3. Against PySCF's r²SCAN with all electrons in 11 small molecules, the gradients at In, Ga and Zn were on average 10 to 12% too small with the usual potentials, and 2 to 4% with semicore ones, which free the next s and p shells. With either they were about 4% too small at O, and 3% too large at H. In four cells of amorphous InGaZnO₄, semicore potentials raised In's by 10%, Ga's by 9% and Zn's by 4%. No value here is corrected for that. In five defects' cells with the usual potentials, a cutoff of 600 eV or four k-points moved an element's in r²SCAN by under 1% on average. No larger cell was tried, and no second code has repeated a film. Against seven measured couplings of Zn, Ga and O in crystalline oxides and hydroxides, r²SCAN's median miss was 20%, which misses our bar of 15%, LAK's 20% and HSE06's 18%. r²SCAN's were 20 to 26% too small at three Ga, 43% at the one Zn, and up to 17% too large at three O. With semicore potentials, which we tried afterwards, its median miss was 18%. We found none at In or H, or in a film."], "members": [{"member": "cell 1, site 102, O 122 (In2)", "note": "Its form leaves a lasting rearrangement of the film. Its form is of a sort that in HSE06 is almost never as stable as charge +1, except in Ga-rich films with no In.", "r²SCAN": 5.67, "LAK": 5.86, "HSE06": 5.73}, {"member": "cell 1, site 108, O 108 (InZn2)", "note": "Its form is shallow in r²SCAN, and may ionise in a larger cell. Its form leaves a lasting rearrangement of the film. Its form is of a sort that in HSE06 is almost never as stable as charge +1, except in Ga-rich films with no In.", "r²SCAN": 6.38, "LAK": 6.79, "HSE06": 6.36}, {"note": "Its form is shallow in r²SCAN, and may ionise in a larger cell. Its form is of a sort that in HSE06 is almost never as stable as charge +1, except in Ga-rich films with no In."}, {"member": "cell 1, site 95, O 147 (In3)", "note": "Its form is shallow in r²SCAN, and may ionise in a larger cell. Its form leaves a lasting rearrangement of the film. Its form is of a sort that in HSE06 is almost never as stable as charge +1, except in Ga-rich films with no In.", "r²SCAN": 4.54, "LAK": 4.9, "HSE06": 4.59}, {"note": "Its form is shallow in r²SCAN, and may ionise in a larger cell. Its form leaves a lasting rearrangement of the film. Its form lies over another that a wider search found at its site. Its form is of a sort that in HSE06 is almost never as stable as charge +1, except in Ga-rich films with no In.", "r²SCAN": 4.82, "LAK": 5.2, "HSE06": 4.88}, {"note": "Its form is shallow in r²SCAN, and may ionise in a larger cell. Its form leaves a lasting rearrangement of the film. Its form is of a sort that in HSE06 is almost never as stable as charge +1, except in Ga-rich films with no In. Its form relaxes to another structure in HSE06.", "r²SCAN": 6.4, "LAK": 6.64, "HSE06": 6.48}, {"note": "Its form is shallow in r²SCAN, and may ionise in a larger cell. Its form is of a sort that in HSE06 is almost never as stable as charge +1, except in Ga-rich films with no In.", "r²SCAN": 5.71, "LAK": 6.02, "HSE06": 5.72}, {"member": "cell 2, site 93, O 146 (In2Zn)", "note": "Its form is shallow in r²SCAN, and may ionise in a larger cell. Its form leaves a lasting rearrangement of the film. Its form lies over another that a wider search found at its site. Its form is of a sort that in HSE06 is almost never as stable as charge +1, except in Ga-rich films with no In.", "r²SCAN": 4.55, "LAK": 4.97, "HSE06": 4.54}, {"member": "cell 3, site 109, O 132 (In3)", "note": "Its form is shallow in r²SCAN, and may ionise in a larger cell. Its form leaves a lasting rearrangement of the film. Its form is of a sort that in HSE06 is almost never as stable as charge +1, except in Ga-rich films with no In.", "r²SCAN": 4.96, "LAK": 5.27, "HSE06": 4.99}, {"member": "cell 3, site 115, O 82 (InZn)", "note": "Its form is of a sort that in HSE06 is almost never as stable as charge +1, except in Ga-rich films with no In.", "r²SCAN": 4.57, "LAK": 4.8, "HSE06": 4.67}, {"member": "cell 3, site 147, O 133 (In2Zn)", "note": "Its form is shallow in r²SCAN, and may ionise in a larger cell. Its form lies over another that a wider search found at its site. Its form is of a sort that in HSE06 is almost never as stable as charge +1, except in Ga-rich films with no In.", "r²SCAN": 6.45, "LAK": 6.77, "HSE06": 6.45}, {"note": "Its form is shallow in r²SCAN, and may ionise in a larger cell. Its form is of a sort that in HSE06 is almost never as stable as charge +1, except in Ga-rich films with no In."}, {"member": "cell 4, site 144, O 86 (In2)", "note": "Its form is shallow in r²SCAN, and may ionise in a larger cell. Its form is of a sort that in HSE06 is almost never as stable as charge +1, except in Ga-rich films with no In.", "r²SCAN": 5.53, "LAK": 5.91, "HSE06": 5.49}, {"member": "cell 4, site 160, O 77 (In2)", "note": "Its form is shallow in r²SCAN, and may ionise in a larger cell. Its form lies over another that a wider search found at its site. Its form is of a sort that in HSE06 is almost never as stable as charge +1, except in Ga-rich films with no In.", "r²SCAN": 6.13, "LAK": 6.52}, {"member": "cell 4, site 82, O 164 (Zn3)", "note": "Its form is shallow in r²SCAN, and may ionise in a larger cell. Its form is of a sort that in HSE06 is almost never as stable as charge +1, except in Ga-rich films with no In.", "r²SCAN": 5.7, "LAK": 6.12, "HSE06": 5.8}, {"member": "cell 4, site 95, O 95 (In3)", "note": "Its form is shallow in r²SCAN, and may ionise in a larger cell. Its form is of a sort that in HSE06 is almost never as stable as charge +1, except in Ga-rich films with no In.", "r²SCAN": 5.57, "LAK": 5.94, "HSE06": 5.48}, {"member": "cell 5, site 141, O 143 (InZn2)", "note": "Its form leaves a lasting rearrangement of the film. Its form is of a sort that in HSE06 is almost never as stable as charge +1, except in Ga-rich films with no In.", "r²SCAN": 4.38, "HSE06": 4.42}, {"note": "Its form is shallow in r²SCAN, and may ionise in a larger cell. Its form leaves a lasting rearrangement of the film. Its form is of a sort that in HSE06 is almost never as stable as charge +1, except in Ga-rich films with no In.", "r²SCAN": 4.32, "LAK": 4.68, "HSE06": 4.35}, {"note": "Its form is shallow in r²SCAN, and may ionise in a larger cell. Its form leaves a lasting rearrangement of the film. Its form is of a sort that in HSE06 is almost never as stable as charge +1, except in Ga-rich films with no In. Its form relaxes to another structure in HSE06.", "r²SCAN": 4.78, "LAK": 5.09, "HSE06": 4.79}, {"member": "cell 5, site 96, O 96 (In3)", "note": "Its form is shallow in r²SCAN, and may ionise in a larger cell. Its form lies over another that a wider search found at its site. Its form is of a sort that in HSE06 is almost never as stable as charge +1, except in Ga-rich films with no In. Its form relaxes to another structure in HSE06.", "r²SCAN": 4.76, "LAK": 5.1, "HSE06": 4.79}, {"member": "cell 5, site 96, from a search of the whole cell, O 100 (In2)", "note": "Its form is shallow in r²SCAN, and may ionise in a larger cell. Its form leaves a lasting rearrangement of the film. Its form is of a sort that in HSE06 is almost never as stable as charge +1, except in Ga-rich films with no In.", "r²SCAN": 5.02, "LAK": 5.35, "HSE06": 5.0}, {"member": "cell 6, site 112, O 112 (In2Zn)", "note": "Its form is shallow in r²SCAN, and may ionise in a larger cell. Its form leaves a lasting rearrangement of the film. Its form is of a sort that in HSE06 is almost never as stable as charge +1, except in Ga-rich films with no In.", "r²SCAN": 4.79, "LAK": 5.09, "HSE06": 4.85}, {"note": "Its form is shallow in r²SCAN, and may ionise in a larger cell. Its form leaves a lasting rearrangement of the film. Its form lies over another that a wider search found at its site. Its form is of a sort that in HSE06 is almost never as stable as charge +1, except in Ga-rich films with no In.", "LAK": 5.81, "HSE06": 5.89}, {"note": "Its form is shallow in r²SCAN, and may ionise in a larger cell. Its form is of a sort that in HSE06 is almost never as stable as charge +1, except in Ga-rich films with no In.", "r²SCAN": 4.08, "LAK": 4.37, "HSE06": 4.1}, {"member": "cell 6, site 77, O 85 (In2Zn)", "note": "Its form is shallow in r²SCAN, and may ionise in a larger cell. Its form is of a sort that in HSE06 is almost never as stable as charge +1, except in Ga-rich films with no In.", "r²SCAN": 5.12, "LAK": 5.5, "HSE06": 5.12}, {"member": "cell 7, site 115, O 100 (InZn2)", "note": "Its form leaves a lasting rearrangement of the film. Its form is of a sort that in HSE06 is almost never as stable as charge +1, except in Ga-rich films with no In.", "r²SCAN": 5.89, "LAK": 6.22, "HSE06": 5.95}, {"member": "cell 7, site 121, O 128 (InZn2)", "note": "Its form is shallow in r²SCAN, and may ionise in a larger cell. Its form leaves a lasting rearrangement of the film. Its form is of a sort that in HSE06 is almost never as stable as charge +1, except in Ga-rich films with no In. Its form relaxes to another structure in HSE06.", "r²SCAN": 5.71, "LAK": 5.98, "HSE06": 5.81}, {"member": "cell 7, site 78, O 104 (InZn2)", "note": "Its form is shallow in r²SCAN, and may ionise in a larger cell. Its form is of a sort that in HSE06 is almost never as stable as charge +1, except in Ga-rich films with no In.", "r²SCAN": 5.04, "LAK": 5.37, "HSE06": 5.06}, {"note": "Its form is shallow in r²SCAN, and may ionise in a larger cell. Its form is of a sort that in HSE06 is almost never as stable as charge +1, except in Ga-rich films with no In.", "r²SCAN": 5.29, "LAK": 5.61, "HSE06": 5.29}, {"member": "cell 8, site 113, O 132 (InZn2)", "note": "Its form is shallow in r²SCAN, and may ionise in a larger cell. Its form leaves a lasting rearrangement of the film. Its form lies over another that a wider search found at its site. Its form is of a sort that in HSE06 is almost never as stable as charge +1, except in Ga-rich films with no In.", "r²SCAN": 7.53, "LAK": 7.92, "HSE06": 7.49}, {"member": "cell 8, site 113, from a search of the whole cell, O 128 (InZn)", "note": "Its form leaves a lasting rearrangement of the film. Its form is of a sort that in HSE06 is almost never as stable as charge +1, except in Ga-rich films with no In.", "r²SCAN": 5.46, "LAK": 5.84, "HSE06": 5.47}, {"member": "cell 8, site 73, O 73 (InZn2)", "note": "Its form is shallow in r²SCAN, and may ionise in a larger cell. Its form lies over another that a wider search found at its site. Its form is of a sort that in HSE06 is almost never as stable as charge +1, except in Ga-rich films with no In.", "r²SCAN": 6.19, "LAK": 6.41, "HSE06": 6.27}, {"member": "cell 8, site 97, O 164 (Zn3)", "note": "Its form is shallow in r²SCAN, and may ionise in a larger cell. Its form leaves a lasting rearrangement of the film. Its form is of a sort that in HSE06 is almost never as stable as charge +1, except in Ga-rich films with no In.", "r²SCAN": 6.71, "LAK": 7.06, "HSE06": 6.75}]}, {"quantity": "the size of ¹⁷O's C_Q at the most changed O within 4 Å at charge −1, in MHz", "methods_and_checks": ["Plane-wave PAW DFT in VASP 6.6.1, with the potentials In_d, Ga_d_GW, Zn, O and H, at 450 eV, in a periodic amorphous cell of about 72 metal atoms, made self-consistent at the one k-point (¼, ¼, ¼). Each run begins with a rough one in PBEsol, which in a charged cell gives a BRMIX warning, as it starts from neutral atoms. Every run is a single point at a structure that r²SCAN relaxed in our DFT code, in a cell that a learned potential had quenched. A defect's structure is a minimum from a search about one site. It needn't be the lowest there, nor its charge the stable one. The cell has one defect for about 100 O, and a uniform background cancels any charge. Its O are matched to the perfect film's by the least movement, which also names any vacant site, and a distance from the defect is from the nearest of that site and its H. r²SCAN and LAK are meta-GGAs, and HSE06 is a screened hybrid. A quadrupole coupling, as NMR sees it, is C_Q = eQV_zz/h, where V_zz is the largest principal value in size of the electric field gradient at the nucleus, with the atoms at rest and no spin. η is that tensor's asymmetry, from 0 to 1, and near 1 the sign of C_Q means little. Q is 2.85783 for ²H, −25.58 for ¹⁷O, 772 for ¹¹⁵In, 107 for ⁷¹Ga and 122 for ⁶⁷Zn, in mb (Pyykkö, Mol. Phys. 116, 1328, 2018), the last good to 8%. The cores are frozen, so their polarisation is left out. The atoms described are any H, any hydroxyl's O, the nearest metal to any H on metal and, where electrons are trapped, the nearby metal or pair of metals whose spheres gain most s electrons in r²SCAN. Beside an H, those must also match the metals that hold the electrons in our DFT code. If that leaves no O or no metal, the most changed one is added, which is that within 4 Å whose 1s level the defect moves most, up or down. In, Ga and Zn count as bonded to O within 2.65, 2.35 and 2.5 Å, and to H within 2.45, 2.2 and 2.25, and H to O within 1.3. Against PySCF's r²SCAN with all electrons in 11 small molecules, the gradients at In, Ga and Zn were on average 10 to 12% too small with the usual potentials, and 2 to 4% with semicore ones, which free the next s and p shells. With either they were about 4% too small at O, and 3% too large at H. In four cells of amorphous InGaZnO₄, semicore potentials raised In's by 10%, Ga's by 9% and Zn's by 4%. No value here is corrected for that. In five defects' cells with the usual potentials, a cutoff of 600 eV or four k-points moved an element's in r²SCAN by under 1% on average. No larger cell was tried, and no second code has repeated a film. Against seven measured couplings of Zn, Ga and O in crystalline oxides and hydroxides, r²SCAN's median miss was 20%, which misses our bar of 15%, LAK's 20% and HSE06's 18%. r²SCAN's were 20 to 26% too small at three Ga, 43% at the one Zn, and up to 17% too large at three O. With semicore potentials, which we tried afterwards, its median miss was 18%. We found none at In or H, or in a film."], "members": [{"member": "cell 1, site 102, O 152 (In3Zn)", "note": "Its form is of a sort that usually isn't the lowest at this charge.", "r²SCAN": 3.0, "LAK": 2.72, "HSE06": 3.14}, {"member": "cell 1, site 108, O 111 (In3Zn)", "note": "Its form is of a sort that usually isn't the lowest at this charge.", "r²SCAN": 4.4, "LAK": 4.17, "HSE06": 4.59}, {"note": "Its form lies over another that a wider search found at its site. Its form is of a sort that usually isn't the lowest at this charge.", "r²SCAN": 5.31, "LAK": 5.0, "HSE06": 5.53}, {"note": "Its form is of a sort that usually isn't the lowest at this charge.", "r²SCAN": 1.37, "LAK": 1.26, "HSE06": 1.4}, {"member": "cell 1, site 95, O 132 (In4)", "note": "Its form is of a sort that usually isn't the lowest at this charge.", "r²SCAN": 2.15, "LAK": 2.01, "HSE06": 2.27}, {"member": "cell 2, site 128, O 152 (In3Zn)", "note": "Its form is of a sort that usually isn't the lowest at this charge.", "r²SCAN": 2.68, "LAK": 2.64, "HSE06": 2.8}, {"note": "Its form is of a sort that usually isn't the lowest at this charge.", "r²SCAN": 5.18, "LAK": 4.83, "HSE06": 5.41}, {"member": "cell 2, site 166, O 79 (In3)", "note": "Its form is of a sort that usually isn't the lowest at this charge.", "r²SCAN": 4.1, "LAK": 3.79, "HSE06": 4.37}, {"member": "cell 2, site 93, O 159 (In3Zn)", "note": "Its form is of a sort that usually isn't the lowest at this charge. Its form relaxes to another structure in HSE06.", "r²SCAN": 1.4, "LAK": 1.36, "HSE06": 1.44}, {"member": "cell 3, site 109, O 163 (In4)", "note": "Its form leaves a lasting rearrangement of the film. Its form is of a sort that usually isn't the lowest at this charge.", "r²SCAN": 3.24, "LAK": 2.96, "HSE06": 3.45}, {"member": "cell 3, site 115, O 80 (Zn4)", "note": "Its form is of a sort that usually isn't the lowest at this charge.", "r²SCAN": 1.13, "LAK": 1.03, "HSE06": 1.21}, {"member": "cell 3, site 147, O 83 (In2Zn2)", "note": "Its form is of a sort that usually isn't the lowest at this charge.", "r²SCAN": 3.96, "LAK": 3.77, "HSE06": 4.1}, {"note": "Its form is of a sort that usually isn't the lowest at this charge.", "r²SCAN": 2.65, "LAK": 2.39, "HSE06": 2.84}, {"member": "cell 4, site 144, O 144 (In2Zn)", "note": "Its form is of a sort that usually isn't the lowest at this charge.", "r²SCAN": 4.85, "LAK": 4.48, "HSE06": 5.11}, {"member": "cell 4, site 160, O 92 (In3)", "note": "Its form leaves a lasting rearrangement of the film. Its form is of a sort that usually isn't the lowest at this charge.", "r²SCAN": 4.63, "LAK": 4.25}, {"member": "cell 4, site 82, O 103 (In3Zn)", "note": "Its form leaves a lasting rearrangement of the film. Its form is of a sort that usually isn't the lowest at this charge.", "r²SCAN": 2.41, "LAK": 2.4, "HSE06": 2.34}, {"member": "cell 4, site 95, O 88 (In3)", "note": "Its form is of a sort that usually isn't the lowest at this charge.", "r²SCAN": 3.8, "LAK": 3.46, "HSE06": 4.07}, {"member": "cell 5, site 141, O 143 (In2Zn2)", "note": "Its form is of a sort that usually isn't the lowest at this charge.", "r²SCAN": 3.02, "LAK": 2.86, "HSE06": 3.22}, {"note": "Its form leaves a lasting rearrangement of the film. Its form is of a sort that usually isn't the lowest at this charge. Its form relaxes to another structure in HSE06.", "r²SCAN": 3.14, "LAK": 2.93, "HSE06": 3.35}, {"note": "Its form is of a sort that usually isn't the lowest at this charge.", "r²SCAN": 3.47, "LAK": 3.32, "HSE06": 3.63}, {"member": "cell 5, site 96, O 167 (In2Zn)", "note": "Its form leaves a lasting rearrangement of the film. Its form is of a sort that usually isn't the lowest at this charge.", "r²SCAN": 3.41, "LAK": 3.22, "HSE06": 3.61}, {"member": "cell 6, site 112, O 83 (In3Zn)", "note": "Its form is of a sort that usually isn't the lowest at this charge.", "r²SCAN": 2.89, "LAK": 2.74, "HSE06": 3.0}, {"note": "Its form leaves a lasting rearrangement of the film. Its form is of a sort that usually isn't the lowest at this charge.", "r²SCAN": 5.62, "LAK": 5.18, "HSE06": 5.91}, {"note": "Its form is of a sort that usually isn't the lowest at this charge.", "LAK": 2.9, "HSE06": 3.36}, {"member": "cell 6, site 77, O 102 (InZn2)", "note": "Its form leaves a lasting rearrangement of the film. Its form is of a sort that usually isn't the lowest at this charge.", "r²SCAN": 4.76, "LAK": 4.38, "HSE06": 5.01}, {"member": "cell 7, site 115, O 80 (In3)", "note": "Its form leaves a lasting rearrangement of the film. Its form is of a sort that usually isn't the lowest at this charge.", "r²SCAN": 4.17, "LAK": 3.86}, {"member": "cell 7, site 121, O 143 (In3Zn)", "note": "Its form leaves a lasting rearrangement of the film. Its form is of a sort that usually isn't the lowest at this charge.", "r²SCAN": 1.91, "LAK": 1.81, "HSE06": 2.05}, {"member": "cell 7, site 147, O 108 (In2Zn2)", "note": "Its form is of a sort that usually isn't the lowest at this charge.", "r²SCAN": 2.63, "LAK": 2.53, "HSE06": 2.75}, {"member": "cell 7, site 78, O 148 (InZn2)", "note": "Its form is of a sort that usually isn't the lowest at this charge.", "r²SCAN": 5.26, "LAK": 5.09, "HSE06": 5.46}, {"note": "Its form is of a sort that usually isn't the lowest at this charge."}, {"member": "cell 8, site 113, O 132 (In3Zn)", "note": "Its form is of a sort that usually isn't the lowest at this charge.", "r²SCAN": 2.45, "LAK": 2.3, "HSE06": 2.57}, {"member": "cell 8, site 73, O 82 (In3Zn)", "note": "Its form is shallow in r²SCAN, and may ionise in a larger cell. Its form is of a sort that usually isn't the lowest at this charge.", "r²SCAN": 2.33, "LAK": 2.17, "HSE06": 2.36}, {"member": "cell 8, site 97, O 121 (In2Zn2)", "note": "Its form leaves a lasting rearrangement of the film. Its form is of a sort that usually isn't the lowest at this charge.", "r²SCAN": 3.64, "LAK": 3.44, "HSE06": 3.84}]}, {"quantity": "the size of ¹⁷O's C_Q at a hydroxyl's O at charge +1, in MHz", "methods_and_checks": ["Plane-wave PAW DFT in VASP 6.6.1, with the potentials In_d, Ga_d_GW, Zn, O and H, at 450 eV, in a periodic amorphous cell of about 72 metal atoms, made self-consistent at the one k-point (¼, ¼, ¼). Each run begins with a rough one in PBEsol, which in a charged cell gives a BRMIX warning, as it starts from neutral atoms. Every run is a single point at a structure that r²SCAN relaxed in our DFT code, in a cell that a learned potential had quenched. A defect's structure is a minimum from a search about one site. It needn't be the lowest there, nor its charge the stable one. The cell has one defect for about 100 O, and a uniform background cancels any charge. Its O are matched to the perfect film's by the least movement, which also names any vacant site, and a distance from the defect is from the nearest of that site and its H. r²SCAN and LAK are meta-GGAs, and HSE06 is a screened hybrid. A quadrupole coupling, as NMR sees it, is C_Q = eQV_zz/h, where V_zz is the largest principal value in size of the electric field gradient at the nucleus, with the atoms at rest and no spin. η is that tensor's asymmetry, from 0 to 1, and near 1 the sign of C_Q means little. Q is 2.85783 for ²H, −25.58 for ¹⁷O, 772 for ¹¹⁵In, 107 for ⁷¹Ga and 122 for ⁶⁷Zn, in mb (Pyykkö, Mol. Phys. 116, 1328, 2018), the last good to 8%. The cores are frozen, so their polarisation is left out. The atoms described are any H, any hydroxyl's O, the nearest metal to any H on metal and, where electrons are trapped, the nearby metal or pair of metals whose spheres gain most s electrons in r²SCAN. Beside an H, those must also match the metals that hold the electrons in our DFT code. If that leaves no O or no metal, the most changed one is added, which is that within 4 Å whose 1s level the defect moves most, up or down. In, Ga and Zn count as bonded to O within 2.65, 2.35 and 2.5 Å, and to H within 2.45, 2.2 and 2.25, and H to O within 1.3. Against PySCF's r²SCAN with all electrons in 11 small molecules, the gradients at In, Ga and Zn were on average 10 to 12% too small with the usual potentials, and 2 to 4% with semicore ones, which free the next s and p shells. With either they were about 4% too small at O, and 3% too large at H. In four cells of amorphous InGaZnO₄, semicore potentials raised In's by 10%, Ga's by 9% and Zn's by 4%. No value here is corrected for that. In five defects' cells with the usual potentials, a cutoff of 600 eV or four k-points moved an element's in r²SCAN by under 1% on average. No larger cell was tried, and no second code has repeated a film. Against seven measured couplings of Zn, Ga and O in crystalline oxides and hydroxides, r²SCAN's median miss was 20%, which misses our bar of 15%, LAK's 20% and HSE06's 18%. r²SCAN's were 20 to 26% too small at three Ga, 43% at the one Zn, and up to 17% too large at three O. With semicore potentials, which we tried afterwards, its median miss was 18%. We found none at In or H, or in a film."], "members": [{"r²SCAN": 3.51, "LAK": 3.82, "HSE06": 3.54}, {"member": "cell 1, site 108, O 116 (In2Zn)", "r²SCAN": 5.34, "LAK": 5.68, "HSE06": 5.33}, {"note": "Its form leaves a lasting rearrangement of the film.", "r²SCAN": 5.33, "LAK": 5.67, "HSE06": 5.32}, {"member": "cell 1, site 95, O 164 (In2Zn)", "note": "Its form leaves a lasting rearrangement of the film.", "r²SCAN": 5.69, "LAK": 5.85, "HSE06": 5.8}, {"r²SCAN": 4.42, "LAK": 4.78}, {"note": "Its form leaves a lasting rearrangement of the film.", "r²SCAN": 4.35, "LAK": 4.64, "HSE06": 4.4}, {"note": "Its form lies over another that a wider search found at its site.", "r²SCAN": 5.54, "LAK": 5.83, "HSE06": 5.57}, {"member": "cell 2, site 166, from a later search, O 112 (In2)", "note": "Its form leaves a lasting rearrangement of the film.", "r²SCAN": 5.52, "LAK": 5.31, "HSE06": 5.72}, {"member": "cell 2, site 93, O 90 (In2)", "r²SCAN": 5.22, "LAK": 5.51, "HSE06": 5.32}, {"member": "cell 3, site 109, O 132 (In3)", "r²SCAN": 5.82, "LAK": 6.11, "HSE06": 5.85}, {"member": "cell 3, site 115, O 82 (In2)", "note": "Its form leaves a lasting rearrangement of the film.", "r²SCAN": 4.83, "LAK": 5.03, "HSE06": 4.88}, {"member": "cell 3, site 147, O 103 (In2Zn)", "note": "Its form leaves a lasting rearrangement of the film.", "r²SCAN": 5.69, "LAK": 5.99, "HSE06": 5.69}, {"r²SCAN": 7.23, "LAK": 7.6, "HSE06": 7.23}, {"member": "cell 4, site 144, O 166 (In2Zn)", "r²SCAN": 3.45, "LAK": 3.36, "HSE06": 3.65}, {"member": "cell 4, site 160, O 94 (InZn)", "r²SCAN": 5.59, "LAK": 5.82, "HSE06": 5.68}, {"member": "cell 4, site 82, O 74 (In3)", "r²SCAN": 4.23, "LAK": 4.46, "HSE06": 4.27}, {"member": "cell 4, site 95, O 155 (In3)", "r²SCAN": 6.05, "LAK": 6.38, "HSE06": 5.99}, {"member": "cell 5, site 141, O 145 (In3)", "note": "Its form relaxes to another structure in HSE06.", "r²SCAN": 5.19, "LAK": 5.5, "HSE06": 5.17}, {"note": "Its form leaves a lasting rearrangement of the film. Its form lies over another that a wider search found at its site.", "r²SCAN": 6.36, "LAK": 6.72, "HSE06": 6.29}, {"note": "Its form relaxes to another structure in HSE06.", "r²SCAN": 5.94, "LAK": 5.74, "HSE06": 6.14}, {"member": "cell 5, site 96, O 100 (In2)", "r²SCAN": 4.41, "LAK": 4.58, "HSE06": 4.57}, {"member": "cell 6, site 112, O 124 (In2)", "note": "Its form leaves a lasting rearrangement of the film.", "r²SCAN": 6.04, "LAK": 5.82, "HSE06": 6.28}, {"note": "Its form leaves a lasting rearrangement of the film."}, {"r²SCAN": 6.18, "LAK": 6.58, "HSE06": 6.11}, {"member": "cell 6, site 77, O 85 (In2Zn)", "r²SCAN": 5.25, "LAK": 5.55, "HSE06": 5.26}, {"member": "cell 7, site 115, O 115 (InZn)", "note": "Its form leaves a lasting rearrangement of the film. Its form lies over another that a wider search found at its site.", "r²SCAN": 6.67, "LAK": 6.93, "HSE06": 6.75}, {"member": "cell 7, site 121, O 113 (InZn2)", "r²SCAN": 3.92, "LAK": 4.23, "HSE06": 3.99}, {"member": "cell 7, site 147, O 147 (In3)", "r²SCAN": 4.88, "LAK": 5.22, "HSE06": 4.82}, {"member": "cell 7, site 78, O 99 (In3)", "r²SCAN": 5.15, "LAK": 5.51, "HSE06": 5.1}, {"r²SCAN": 5.52, "LAK": 5.82, "HSE06": 5.5}, {"member": "cell 8, site 113, O 113 (In3)", "r²SCAN": 5.81, "LAK": 6.01, "HSE06": 5.83}, {"member": "cell 8, site 97, O 97 (In3)", "note": "Its form lies over another that a wider search found at its site.", "r²SCAN": 5.28, "LAK": 5.59, "HSE06": 5.22}]}, {"quantity": "the size of ⁶⁷Zn's C_Q at the nearest metal to an H on metal at charge −1, in MHz", "methods_and_checks": ["Plane-wave PAW DFT in VASP 6.6.1, with the potentials In_d, Ga_d_GW, Zn, O and H, at 450 eV, in a periodic amorphous cell of about 72 metal atoms, made self-consistent at the one k-point (¼, ¼, ¼). Each run begins with a rough one in PBEsol, which in a charged cell gives a BRMIX warning, as it starts from neutral atoms. Every run is a single point at a structure that r²SCAN relaxed in our DFT code, in a cell that a learned potential had quenched. A defect's structure is a minimum from a search about one site. It needn't be the lowest there, nor its charge the stable one. The cell has one defect for about 100 O, and a uniform background cancels any charge. Its O are matched to the perfect film's by the least movement, which also names any vacant site, and a distance from the defect is from the nearest of that site and its H. r²SCAN and LAK are meta-GGAs, and HSE06 is a screened hybrid. A quadrupole coupling, as NMR sees it, is C_Q = eQV_zz/h, where V_zz is the largest principal value in size of the electric field gradient at the nucleus, with the atoms at rest and no spin. η is that tensor's asymmetry, from 0 to 1, and near 1 the sign of C_Q means little. Q is 2.85783 for ²H, −25.58 for ¹⁷O, 772 for ¹¹⁵In, 107 for ⁷¹Ga and 122 for ⁶⁷Zn, in mb (Pyykkö, Mol. Phys. 116, 1328, 2018), the last good to 8%. The cores are frozen, so their polarisation is left out. The atoms described are any H, any hydroxyl's O, the nearest metal to any H on metal and, where electrons are trapped, the nearby metal or pair of metals whose spheres gain most s electrons in r²SCAN. Beside an H, those must also match the metals that hold the electrons in our DFT code. If that leaves no O or no metal, the most changed one is added, which is that within 4 Å whose 1s level the defect moves most, up or down. In, Ga and Zn count as bonded to O within 2.65, 2.35 and 2.5 Å, and to H within 2.45, 2.2 and 2.25, and H to O within 1.3. Against PySCF's r²SCAN with all electrons in 11 small molecules, the gradients at In, Ga and Zn were on average 10 to 12% too small with the usual potentials, and 2 to 4% with semicore ones, which free the next s and p shells. With either they were about 4% too small at O, and 3% too large at H. In four cells of amorphous InGaZnO₄, semicore potentials raised In's by 10%, Ga's by 9% and Zn's by 4%. No value here is corrected for that. In five defects' cells with the usual potentials, a cutoff of 600 eV or four k-points moved an element's in r²SCAN by under 1% on average. No larger cell was tried, and no second code has repeated a film. Against seven measured couplings of Zn, Ga and O in crystalline oxides and hydroxides, r²SCAN's median miss was 20%, which misses our bar of 15%, LAK's 20% and HSE06's 18%. r²SCAN's were 20 to 26% too small at three Ga, 43% at the one Zn, and up to 17% too large at three O. With semicore potentials, which we tried afterwards, its median miss was 18%. We found none at In or H, or in a film."], "members": [{"member": "cell 1, site 108, Zn 69 (3 O and 1 H)", "note": "Its form is of a sort that usually isn't the lowest at this charge.", "r²SCAN": 22.6, "LAK": 23.3, "HSE06": 23.7}, {"note": "Its form lies over another that a wider search found at its site. Its form is of a sort that usually isn't the lowest at this charge.", "r²SCAN": 19.8, "LAK": 20.2, "HSE06": 20.6}, {"note": "Its form is of a sort that usually isn't the lowest at this charge.", "r²SCAN": 19.3, "LAK": 19.6, "HSE06": 20.1}, {"note": "Its form is of a sort that usually isn't the lowest at this charge.", "r²SCAN": 16.5, "LAK": 16.5, "HSE06": 16.7}, {"member": "cell 2, site 166, Zn 65 (3 O and 1 H)", "note": "Its form is of a sort that usually isn't the lowest at this charge.", "r²SCAN": 19.8, "LAK": 19.8, "HSE06": 20.6}, {"member": "cell 3, site 115, Zn 53 (3 O and 1 H)", "note": "Its form is of a sort that usually isn't the lowest at this charge.", "r²SCAN": 14.6, "LAK": 15.0, "HSE06": 15.5}, {"note": "Its form is of a sort that usually isn't the lowest at this charge.", "r²SCAN": 27.1, "LAK": 27.1, "HSE06": 27.5}, {"member": "cell 5, site 141, Zn 51 (4 O and 1 H)", "note": "Its form is of a sort that usually isn't the lowest at this charge.", "r²SCAN": 19.7, "LAK": 20.4, "HSE06": 20.9}, {"member": "cell 6, site 112, Zn 65 (3 O and 1 H)", "note": "Its form is of a sort that usually isn't the lowest at this charge.", "r²SCAN": 20.8, "LAK": 20.8, "HSE06": 20.8}, {"note": "Its form is of a sort that usually isn't the lowest at this charge.", "r²SCAN": 9.1, "LAK": 9.7, "HSE06": 9.8}, {"member": "cell 6, site 77, Zn 71 (3 O and 1 H)", "note": "Its form leaves a lasting rearrangement of the film. Its form is of a sort that usually isn't the lowest at this charge.", "r²SCAN": 24.8, "LAK": 25.1, "HSE06": 25.8}, {"member": "cell 7, site 115, Zn 58 (3 O and 1 H)", "note": "Its form leaves a lasting rearrangement of the film. Its form is of a sort that usually isn't the lowest at this charge.", "r²SCAN": 15.6, "LAK": 15.9, "HSE06": 16.1}, {"member": "cell 7, site 121, Zn 54 (3 O and 1 H)", "note": "Its form leaves a lasting rearrangement of the film. Its form is of a sort that usually isn't the lowest at this charge.", "r²SCAN": 13.6, "LAK": 13.8, "HSE06": 14.2}, {"member": "cell 8, site 113, Zn 51 (4 O and 1 H)", "note": "Its form is of a sort that usually isn't the lowest at this charge.", "r²SCAN": 18.6, "LAK": 19.2, "HSE06": 19.2}, {"member": "cell 8, site 73, Zn 54 (5 O and 1 H)", "note": "Its form is shallow in r²SCAN, and may ionise in a larger cell. Its form is of a sort that usually isn't the lowest at this charge.", "r²SCAN": 20.1, "LAK": 20.6, "HSE06": 20.7}, {"member": "cell 8, site 97, Zn 49 (4 O and 1 H)", "note": "Its form leaves a lasting rearrangement of the film. Its form is of a sort that usually isn't the lowest at this charge.", "r²SCAN": 21.1, "LAK": 21.7, "HSE06": 22.2}], "agreement": {"margin": 0.2, "all methods": {"on_each_member's_sign": {"agree": 16, "disagree": 0}, "on_each_pair's_order": {"agree": 109, "disagree": 0, "too_close_to_tell": 11}}, "LAK against r²SCAN": {"on_each_member's_sign": {"agree": 16, "disagree": 0}, "on_each_pair's_order": {"agree": 114, "disagree": 0, "too_close_to_tell": 6}, "mean_difference": 0.35, "mean_absolute_difference_as_percent_of_the_mean_size": 1.8, "mean_absolute_difference_in_changes_between_members_as_percent_of_their_mean_size": 6.0}, "HSE06 against r²SCAN": {"on_each_member's_sign": {"agree": 16, "disagree": 0}, "on_each_pair's_order": {"agree": 110, "disagree": 0, "too_close_to_tell": 10}, "mean_difference": 0.706, "mean_absolute_difference_as_percent_of_the_mean_size": 3.7, "mean_absolute_difference_in_changes_between_members_as_percent_of_their_mean_size": 7.7}}}, {"quantity": "the size of ⁶⁷Zn's C_Q at the most changed metal within 4 Å at charge +1, in MHz", "methods_and_checks": ["Plane-wave PAW DFT in VASP 6.6.1, with the potentials In_d, Ga_d_GW, Zn, O and H, at 450 eV, in a periodic amorphous cell of about 72 metal atoms, made self-consistent at the one k-point (¼, ¼, ¼). Each run begins with a rough one in PBEsol, which in a charged cell gives a BRMIX warning, as it starts from neutral atoms. Every run is a single point at a structure that r²SCAN relaxed in our DFT code, in a cell that a learned potential had quenched. A defect's structure is a minimum from a search about one site. It needn't be the lowest there, nor its charge the stable one. The cell has one defect for about 100 O, and a uniform background cancels any charge. Its O are matched to the perfect film's by the least movement, which also names any vacant site, and a distance from the defect is from the nearest of that site and its H. r²SCAN and LAK are meta-GGAs, and HSE06 is a screened hybrid. A quadrupole coupling, as NMR sees it, is C_Q = eQV_zz/h, where V_zz is the largest principal value in size of the electric field gradient at the nucleus, with the atoms at rest and no spin. η is that tensor's asymmetry, from 0 to 1, and near 1 the sign of C_Q means little. Q is 2.85783 for ²H, −25.58 for ¹⁷O, 772 for ¹¹⁵In, 107 for ⁷¹Ga and 122 for ⁶⁷Zn, in mb (Pyykkö, Mol. Phys. 116, 1328, 2018), the last good to 8%. The cores are frozen, so their polarisation is left out. The atoms described are any H, any hydroxyl's O, the nearest metal to any H on metal and, where electrons are trapped, the nearby metal or pair of metals whose spheres gain most s electrons in r²SCAN. Beside an H, those must also match the metals that hold the electrons in our DFT code. If that leaves no O or no metal, the most changed one is added, which is that within 4 Å whose 1s level the defect moves most, up or down. In, Ga and Zn count as bonded to O within 2.65, 2.35 and 2.5 Å, and to H within 2.45, 2.2 and 2.25, and H to O within 1.3. Against PySCF's r²SCAN with all electrons in 11 small molecules, the gradients at In, Ga and Zn were on average 10 to 12% too small with the usual potentials, and 2 to 4% with semicore ones, which free the next s and p shells. With either they were about 4% too small at O, and 3% too large at H. In four cells of amorphous InGaZnO₄, semicore potentials raised In's by 10%, Ga's by 9% and Zn's by 4%. No value here is corrected for that. In five defects' cells with the usual potentials, a cutoff of 600 eV or four k-points moved an element's in r²SCAN by under 1% on average. No larger cell was tried, and no second code has repeated a film. Against seven measured couplings of Zn, Ga and O in crystalline oxides and hydroxides, r²SCAN's median miss was 20%, which misses our bar of 15%, LAK's 20% and HSE06's 18%. r²SCAN's were 20 to 26% too small at three Ga, 43% at the one Zn, and up to 17% too large at three O. With semicore potentials, which we tried afterwards, its median miss was 18%. We found none at In or H, or in a film."], "members": [{"member": "cell 1, site 108, Zn 70 (4 O)", "r²SCAN": 16.2, "LAK": 16.5, "HSE06": 16.7}, {"note": "Its form leaves a lasting rearrangement of the film.", "r²SCAN": 11.7, "LAK": 12.0, "HSE06": 12.0}, {"note": "Its form leaves a lasting rearrangement of the film.", "r²SCAN": 20.1, "LAK": 20.6, "HSE06": 20.3}, {"member": "cell 2, site 166, Zn 51 (5 O)", "note": "Its form lies over another that a wider search found at its site.", "r²SCAN": 16.0, "LAK": 16.4, "HSE06": 16.1}, {"member": "cell 2, site 166, from a later search, Zn 68 (3 O)", "note": "Its form leaves a lasting rearrangement of the film.", "r²SCAN": 49.2, "LAK": 49.6, "HSE06": 50.3}, {"r²SCAN": 22.3, "LAK": 22.9, "HSE06": 22.9}, {"member": "cell 4, site 144, Zn 69 (4 O)", "r²SCAN": 35.7, "LAK": 36.5, "HSE06": 36.4}, {"member": "cell 4, site 160, Zn 51 (5 O)", "r²SCAN": 33.2, "LAK": 34.0, "HSE06": 33.5}, {"member": "cell 5, site 141, Zn 67 (4 O)", "note": "Its form relaxes to another structure in HSE06.", "r²SCAN": 15.2, "LAK": 15.5, "HSE06": 16.0}, {"note": "Its form relaxes to another structure in HSE06.", "r²SCAN": 28.2, "LAK": 28.8, "HSE06": 29.1}, {"note": "Its form leaves a lasting rearrangement of the film."}, {"member": "cell 6, site 77, Zn 52 (4 O)", "r²SCAN": 23.6, "LAK": 23.8, "HSE06": 24.7}, {"r²SCAN": 33.4, "LAK": 34.0, "HSE06": 33.6}, {"member": "cell 8, site 113, Zn 51 (4 O)", "r²SCAN": 35.2, "LAK": 35.9, "HSE06": 35.3}]}, {"quantity": "the size of ⁶⁷Zn's C_Q at a metal with a share of the trapped electrons at charge −1 (with two electrons trapped on metals), in MHz", "methods_and_checks": ["Plane-wave PAW DFT in VASP 6.6.1, with the potentials In_d, Ga_d_GW, Zn, O and H, at 450 eV, in a periodic amorphous cell of about 72 metal atoms, made self-consistent at the one k-point (¼, ¼, ¼). Each run begins with a rough one in PBEsol, which in a charged cell gives a BRMIX warning, as it starts from neutral atoms. Every run is a single point at a structure that r²SCAN relaxed in our DFT code, in a cell that a learned potential had quenched. A defect's structure is a minimum from a search about one site. It needn't be the lowest there, nor its charge the stable one. The cell has one defect for about 100 O, and a uniform background cancels any charge. Its O are matched to the perfect film's by the least movement, which also names any vacant site, and a distance from the defect is from the nearest of that site and its H. r²SCAN and LAK are meta-GGAs, and HSE06 is a screened hybrid. A quadrupole coupling, as NMR sees it, is C_Q = eQV_zz/h, where V_zz is the largest principal value in size of the electric field gradient at the nucleus, with the atoms at rest and no spin. η is that tensor's asymmetry, from 0 to 1, and near 1 the sign of C_Q means little. Q is 2.85783 for ²H, −25.58 for ¹⁷O, 772 for ¹¹⁵In, 107 for ⁷¹Ga and 122 for ⁶⁷Zn, in mb (Pyykkö, Mol. Phys. 116, 1328, 2018), the last good to 8%. The cores are frozen, so their polarisation is left out. The atoms described are any H, any hydroxyl's O, the nearest metal to any H on metal and, where electrons are trapped, the nearby metal or pair of metals whose spheres gain most s electrons in r²SCAN. Beside an H, those must also match the metals that hold the electrons in our DFT code. If that leaves no O or no metal, the most changed one is added, which is that within 4 Å whose 1s level the defect moves most, up or down. In, Ga and Zn count as bonded to O within 2.65, 2.35 and 2.5 Å, and to H within 2.45, 2.2 and 2.25, and H to O within 1.3. Against PySCF's r²SCAN with all electrons in 11 small molecules, the gradients at In, Ga and Zn were on average 10 to 12% too small with the usual potentials, and 2 to 4% with semicore ones, which free the next s and p shells. With either they were about 4% too small at O, and 3% too large at H. In four cells of amorphous InGaZnO₄, semicore potentials raised In's by 10%, Ga's by 9% and Zn's by 4%. No value here is corrected for that. In five defects' cells with the usual potentials, a cutoff of 600 eV or four k-points moved an element's in r²SCAN by under 1% on average. No larger cell was tried, and no second code has repeated a film. Against seven measured couplings of Zn, Ga and O in crystalline oxides and hydroxides, r²SCAN's median miss was 20%, which misses our bar of 15%, LAK's 20% and HSE06's 18%. r²SCAN's were 20 to 26% too small at three Ga, 43% at the one Zn, and up to 17% too large at three O. With semicore potentials, which we tried afterwards, its median miss was 18%. We found none at In or H, or in a film."], "members": [{"member": "cell 1, site 95, Zn 59 (3 O)", "note": "Its form is shallow in r²SCAN, and may ionise in a larger cell. Its form leaves a lasting rearrangement of the film. Its form is of a sort that in HSE06 is almost never as stable as charge +1, except in Ga-rich films with no In.", "r²SCAN": 13.8, "LAK": 14.7, "HSE06": 14.9}, {"member": "cell 3, site 115, Zn 53 (3 O)", "note": "Its form is of a sort that in HSE06 is almost never as stable as charge +1, except in Ga-rich films with no In.", "r²SCAN": 28.6, "LAK": 29.3, "HSE06": 29.4}, {"member": "cell 5, site 96, from a search of the whole cell, Zn 70 (3 O)", "note": "Its form is shallow in r²SCAN, and may ionise in a larger cell. Its form leaves a lasting rearrangement of the film. Its form is of a sort that in HSE06 is almost never as stable as charge +1, except in Ga-rich films with no In.", "r²SCAN": 15.3, "LAK": 15.3, "HSE06": 15.7}, {"member": "cell 7, site 121, Zn 52 (3 O)", "note": "Its form is shallow in r²SCAN, and may ionise in a larger cell. Its form leaves a lasting rearrangement of the film. Its form is of a sort that in HSE06 is almost never as stable as charge +1, except in Ga-rich films with no In. Its form relaxes to another structure in HSE06.", "r²SCAN": 19.5, "LAK": 20.3, "HSE06": 21.0}, {"note": "Its form is shallow in r²SCAN, and may ionise in a larger cell. Its form is of a sort that in HSE06 is almost never as stable as charge +1, except in Ga-rich films with no In.", "r²SCAN": 20.5, "LAK": 20.4, "HSE06": 20.8}, {"member": "cell 8, site 73, Zn 64 (3 O)", "note": "Its form is shallow in r²SCAN, and may ionise in a larger cell. Its form lies over another that a wider search found at its site. Its form is of a sort that in HSE06 is almost never as stable as charge +1, except in Ga-rich films with no In.", "r²SCAN": 30.4, "LAK": 30.0, "HSE06": 31.7}], "agreement": {"margin": 0.2, "all methods": {"on_each_member's_sign": {"agree": 6, "disagree": 0}, "on_each_pair's_order": {"agree": 14, "disagree": 0, "too_close_to_tell": 1}}, "LAK against r²SCAN": {"on_each_member's_sign": {"agree": 6, "disagree": 0}, "on_each_pair's_order": {"agree": 14, "disagree": 0, "too_close_to_tell": 1}, "mean_difference": 0.317, "mean_absolute_difference_as_percent_of_the_mean_size": 2.3, "mean_absolute_difference_in_changes_between_members_as_percent_of_their_mean_size": 8.0}, "HSE06 against r²SCAN": {"on_each_member's_sign": {"agree": 6, "disagree": 0}, "on_each_pair's_order": {"agree": 14, "disagree": 0, "too_close_to_tell": 1}, "mean_difference": 0.9, "mean_absolute_difference_as_percent_of_the_mean_size": 4.2, "mean_absolute_difference_in_changes_between_members_as_percent_of_their_mean_size": 7.3}}}]}